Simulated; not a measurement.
{"material": "BeCu on Ge(111)", "family": "metallic compounds on silicon and germanium", "design": {"semiconductor": "Ge", "face": "(111)", "contact": "BeCu"}, "name": "BeCu on Ge(111)", "semiconductor": "Ge", "semiconductor_face": "(111)", "contact": "BeCu", "contact_structure": "relaxed from COD 9008807", "contact_space_group": "Pm-3m", "spin": "none, so any magnetic order is left out", "terminating_element": null, "segregated_element": null, "method": "Periodic cells of alternating semiconductor and contact, each with two interfaces and its own orientation of the contact, which takes the strain. The learned potential PET-MAD chose each cell's endings and arrangement. Our DFT code then relaxed all but the semiconductor's middle in r²SCAN (PAW, 480 eV). A barrier joins r²SCAN's Fermi level to the bulk's HSE06 band edges through the electrostatic potential in that middle, with spin–orbit coupling in the valence edge. It and the interface energy are means of the cell's two interfaces. The interface energy is against the bulk semiconductor and the strained contact, whose strain energy is the learned potential's, at the chemical potentials given, which are in the middle of any range that is left free, and against the pure element for any added atoms. That with no reservoir has each cell at the potentials that favour it least, of those that the two crystals allow. A relaxation has settled once its forces are under 0.12 eV/Å and the next step promises under 0.03 eV, or once they are under 0.35 eV/Å and two steps have gained under 0.03 eV.", "check_against_measurements": {"summary": "This method failed its comparison with measurements on such contacts. Against published barriers of 12 compound contacts on Si and Ge, half of them sputtered nitrides and most with one reading, it was 0.30 eV off (root mean square). The difference between two contacts was 0.36 eV off, which is worse than the 0.26 eV of predicting none, and had the right sign in only 7 of 18 pairs that differ by 0.2 eV or more. Three of the nitrides, including the worst miss, had an amorphous layer at the interface, which the calculation lacks, but it fails without them too. SiGe and interface energies are unchecked. So these values are this method's, and aren't known to be a real contact's.", "properties": {}}, "known_limit": "In the comparison with measurements, six of the seven contacts on Ge whose electron barriers were calculated under 0.35 eV measure 0.49 to 0.60 eV. So a low calculated electron barrier on Ge, or a high one for holes, is probably not a real contact's.", "notes": ["every interface is clean and at 0 K; the search lets the outer 3 to 4 Å of each crystal mix, which for a reactive metal can take up most or all of the contact, as that may be only 11 Å thick", "the search is short and can miss the lowest arrangement, and the barriers have no image lowering or band bending", "the k-mesh is shifted to leave out the zone's centre, so states at a band's very edge aren't sampled; a negative barrier means that the Fermi level lies in the band, and its size is rough", "VASP supplied the band edges' small steps from the k-mesh to the true extrema, and the spin–orbit shift"], "caution": "Some of these results are doubtful; see the notes after them.", "electron_barrier_eV": 0.65, "hole_barrier_eV": 0.01, "hse06_band_gap_eV": 0.65, "interface_energy_J_per_m2": 1.17, "interface_energy_with_no_reservoir_J_per_m2": 1.27, "values_are": "means over the cells", "cells_without_a_result": 0, "barrier_standard_error_eV": 0.07, "barrier_standard_error_is": "from the 0.14 eV by which such a contact's cells usually scatter", "chemical_potentials_against_the_elements_eV": {"Ge": 0.0, "Be": -0.11, "Cu": -0.11}, "cells": [{"contact_face": "(100)", "contact_strains_percent": [4.0, 0.1], "area_angstrom2": 111.6, "formula": "Be75Cu90Ge115", "electron_barrier_eV": 0.49, "hole_barrier_eV": 0.16, "interface_energy_J_per_m2": 1.17, "k_mesh": [4, 2, 1], "largest_force_eV_per_angstrom": 0.043, "relaxation_settled": true, "thickest_mixed_layer_angstrom": 0.0, "contact_atoms": 165, "contact_atoms_over_3.6_angstrom_from_the_semiconductors": 116, "structure_from_the_learned_potential": {"lattice_angstrom": [[8.027, 0.0, 0.0], [0.0, 13.902, 0.0], [0.617, -5.842, 38.219]], "species": ["Cu", "Cu", "Cu", "Cu", "Cu", "Cu", "Cu", "Cu", "Cu", "Cu", "Cu", "Cu", "Cu", "Cu", "Cu", "Be", "Be", "Be", "Be", "Be", "Be", "Be", "Be", "Be", "Be", "Be", "Be", "Be", "Be", "Be", "Cu", "Cu", "Cu", "Cu", "Cu", "Cu", "Cu", "Cu", "Cu", "Cu", "Cu", "Cu", "Cu", "Cu", "Cu", "Ge", "Ge", "Ge", "Ge", "Ge", "Ge", "Ge", "Ge", "Ge", "Ge", "Ge", "Ge", "Ge", "Ge", "Ge", "Ge", "Ge", "Ge", "Ge", "Ge", "Ge", "Ge", "Ge", "Ge", "Ge", "Ge", "Ge", "Ge", "Ge", "Ge", "Ge", "Ge", "Ge", "Ge", "Ge", "Ge", "Ge", "Ge", "Ge", "Ge", "Ge", "Ge", "Ge", "Ge", "Ge", "Ge", "Ge", "Ge", "Ge", "Ge", "Ge", "Ge", "Ge", "Ge", "Ge", "Ge", "Ge", "Ge", "Ge", "Ge", "Ge", "Ge", "Ge", "Ge", "Ge", "Ge", "Ge", "Ge", "Ge", "Ge", "Ge", "Ge", "Ge", "Ge", "Ge", "Ge", "Ge", "Ge", "Ge", "Ge", "Ge", "Ge", "Ge", "Ge", "Ge", "Ge", "Ge", "Ge", "Ge", "Ge", "Ge", "Ge", "Ge", "Ge", "Ge", "Ge", "Ge", "Ge", "Ge", "Ge", "Ge", "Ge", "Ge", "Ge", "Ge", "Ge", "Ge", "Ge", "Ge", "Ge", "Ge", "Ge", "Ge", "Ge", "Ge", "Cu", "Cu", "Cu", "Cu", "Cu", "Cu", "Cu", "Cu", "Cu", "Cu", "Cu", "Cu", "Cu", "Cu", "Cu", "Be", "Be", "Be", "Be", "Be", "Be", "Be", "Be", "Be", "Be", "Be", "Be", "Be", "Be", "Be", "Cu", "Cu", "Cu", "Cu", "Cu", "Cu", "Cu", "Cu", "Cu", "Cu", "Cu", "Cu", "Cu", "Cu", "Cu", "Be", "Be", "Be", "Be", "Be", "Be", "Be", "Be", "Be", "Be", "Be", "Be", "Be", "Be", "Be", "Cu", "Cu", "Cu", "Cu", "Cu", "Cu", "Cu", "Cu", "Cu", "Cu", "Cu", "Cu", "Cu", "Cu", "Cu", "Be", "Be", "Be", "Be", "Be", "Be", "Be", "Be", "Be", "Be", "Be", "Be", "Be", "Be", "Be", "Cu", "Cu", "Cu", "Cu", "Cu", "Cu", "Cu", "Cu", "Cu", "Cu", "Cu", "Cu", "Cu", "Cu", "Cu", "Be", "Be", "Be", "Be", "Be", "Be", "Be", "Be", "Be", "Be", "Be", "Be", "Be", "Be", "Be"], "cartesian_positions_angstrom": [[1.705, 10.341, -15.313], [4.386, 7.545, -15.261], [7.042, 10.341, -15.285], [4.4, 10.338, -15.282], [7.081, 7.545, -15.245], [7.064, 13.17, -15.252], [4.373, 13.163, -15.249], [1.704, 7.553, -15.23], [1.703, 13.151, -15.227], [7.054, 4.768, -15.168], [7.058, 2.026, -15.166], [1.721, 4.76, -15.156], [4.388, 4.768, -15.142], [1.71, 2.03, -15.147], [4.381, 2.022, -15.138], [3.063, 8.96, -14.052], [0.338, 11.724, -14.058], [3.061, 11.715, -14.026], [5.738, 6.208, -13.968], [0.346, 8.966, -13.994], [5.707, 11.745, -14.018], [5.739, 8.94, -13.998], [0.402, 6.181, -13.931], [3.031, 6.205, -13.928], [5.76, 0.617, -13.938], [0.321, 3.393, -13.875], [2.99, 0.598, -13.902], [0.386, 0.614, -13.867], [3.091, 3.399, -13.825], [5.715, 3.393, -13.79], [1.696, 10.33, -12.785], [4.417, 13.144, -12.695], [7.07, 10.417, -12.703], [7.045, 7.545, -12.661], [4.355, 10.264, -12.687], [4.39, 7.621, -12.657], [1.772, 7.739, -12.621], [7.054, 13.065, -12.611], [1.618, 12.897, -12.61], [1.655, 4.739, -12.559], [4.468, 5.008, -12.524], [7.071, 4.882, -12.511], [7.058, 1.962, -12.498], [1.679, 2.115, -12.493], [4.402, 1.811, -12.475], [5.722, 3.417, -11.08], [0.371, 0.506, -11.078], [2.938, 11.457, -11.079], [5.675, 11.709, -11.059], [0.415, 6.344, -11.032], [0.425, 9.143, -11.061], [3.1, 6.368, -11.026], [5.754, 8.969, -11.081], [3.066, 3.491, -10.993], [3.039, 0.323, -11.001], [1.993, 10.441, -8.818], [5.963, 10.508, -8.727], [3.923, 6.903, -8.672], [8.012, 0.066, -8.662], [0.012, 6.913, -8.632], [6.041, 3.491, -8.633], [2.135, 3.467, -8.625], [3.905, 0.019, -8.623], [5.978, 8.116, -7.88], [0.01, 11.609, -7.86], [5.967, 1.168, -7.831], [0.062, 4.601, -7.811], [1.99, 8.137, -7.794], [3.94, 11.584, -7.768], [1.967, 1.187, -7.733], [4.065, 4.648, -7.727], [6.02, 8.11, -5.325], [2.007, 8.11, -5.325], [8.027, 11.585, -5.325], [6.02, 1.158, -5.325], [4.013, 11.585, -5.325], [2.007, 1.158, -5.325], [8.027, 4.634, -5.325], [4.013, 4.634, -5.325], [0.0, 9.268, -4.506], [4.013, 9.268, -4.506], [2.007, 12.744, -4.506], [0.0, 2.317, -4.506], [6.02, 12.744, -4.506], [4.013, 2.317, -4.506], [2.007, 5.793, -4.506], [6.02, 5.793, -4.506], [8.027, 9.268, -2.048], [4.013, 9.268, -2.048], [2.007, 12.744, -2.048], [8.027, 2.317, -2.048], [6.02, 12.744, -2.048], [4.013, 2.317, -2.048], [2.007, 5.793, -2.048], [6.02, 5.793, -2.048], [2.007, 10.427, -1.229], [6.02, 10.427, -1.229], [4.013, 13.902, -1.229], [2.007, 3.476, -1.229], [0.0, 13.902, -1.229], [6.02, 3.476, -1.229], [4.013, 6.951, -1.229], [0.0, 6.951, -1.229], [2.007, 10.427, 1.229], [6.02, 10.427, 1.229], [4.013, 13.902, 1.229], [2.007, 3.476, 1.229], [8.027, 13.902, 1.229], [6.02, 3.476, 1.229], [4.013, 6.951, 1.229], [8.027, 6.951, 1.229], [4.013, 11.585, 2.048], [0.0, 11.585, 2.048], [6.02, 1.158, 2.048], [4.013, 4.634, 2.048], [2.007, 1.158, 2.048], [0.0, 4.634, 2.048], [6.02, 8.11, 2.048], [2.007, 8.11, 2.048], [4.013, 11.585, 4.506], [8.027, 11.585, 4.506], [6.02, 1.158, 4.506], [4.013, 4.634, 4.506], [2.007, 1.158, 4.506], [8.027, 4.634, 4.506], [6.02, 8.11, 4.506], [2.007, 8.11, 4.506], [6.02, 12.744, 5.325], [2.007, 12.744, 5.325], [0.0, 2.317, 5.325], [6.02, 5.793, 5.325], [4.013, 2.317, 5.325], [2.007, 5.793, 5.325], [0.0, 9.268, 5.325], [4.013, 9.268, 5.325], [7.979, 2.304, 7.725], [2.002, 5.771, 7.734], [2.057, 12.739, 7.736], [3.947, 2.318, 7.824], [6.072, 5.769, 7.842], [6.077, 12.782, 7.821], [7.996, 9.266, 7.833], [1.885, 3.469, 8.614], [0.122, 0.034, 8.613], [4.005, 6.861, 8.66], [5.993, 3.426, 8.633], [4.03, 0.007, 8.637], [0.078, 6.916, 8.706], [1.903, 10.496, 8.732], [6.019, 10.494, 8.705], [3.968, 9.283, 7.936], [0.967, 3.374, 10.981], [1.015, 0.171, 10.98], [0.85, 6.216, 11.043], [3.662, 6.092, 11.039], [6.333, 3.204, 11.067], [1.003, 11.141, 11.043], [3.655, 0.248, 11.071], [6.373, 11.198, 11.07], [3.69, 8.781, 11.147], [2.356, 1.927, 12.441], [7.658, 1.604, 12.445], [4.999, 1.733, 12.465], [2.385, 12.566, 12.504], [5.017, 12.711, 12.499], [5.0, 4.644, 12.532], [7.577, 4.769, 12.554], [7.616, 12.879, 12.542], [2.381, 4.55, 12.582], [2.239, 7.422, 12.646], [5.066, 7.324, 12.665], [7.681, 9.87, 12.671], [2.298, 10.003, 12.718], [5.08, 9.974, 12.682], [7.653, 7.322, 12.762], [3.646, 0.31, 13.744], [6.34, 3.134, 13.794], [1.036, 0.316, 13.792], [0.95, 3.167, 13.824], [6.291, 0.328, 13.843], [3.71, 3.148, 13.863], [3.659, 5.937, 13.959], [6.367, 11.439, 13.932], [0.948, 11.427, 13.94], [1.005, 5.915, 13.994], [3.705, 11.392, 13.946], [3.674, 8.676, 13.987], [6.3, 5.939, 14.012], [6.334, 8.642, 14.05], [0.983, 8.664, 14.067], [2.327, 1.726, 15.08], [7.685, 1.725, 15.088], [4.995, 1.718, 15.111], [2.335, 12.861, 15.118], [7.665, 4.49, 15.172], [7.683, 12.88, 15.142], [2.33, 4.482, 15.188], [4.993, 12.869, 15.147], [5.002, 4.486, 15.193], [2.334, 7.278, 15.266], [4.979, 7.282, 15.293], [5.02, 10.078, 15.259], [7.674, 10.079, 15.26], [2.325, 10.091, 15.27], [7.68, 7.267, 15.323], [0.986, 11.508, 16.49], [0.992, 8.691, 16.558], [0.998, 5.852, 16.531], [0.988, 3.082, 16.456], [0.999, 0.35, 16.434], [6.343, 11.513, 16.494], [6.342, 8.681, 16.56], [6.328, 5.864, 16.538], [6.342, 3.072, 16.462], [6.343, 0.352, 16.441], [3.669, 11.501, 16.494], [3.658, 8.701, 16.548], [3.661, 5.853, 16.533], [3.66, 3.077, 16.465], [3.654, 0.349, 16.44], [7.677, 10.112, 17.817], [7.681, 7.279, 17.845], [7.674, 4.463, 17.795], [7.684, 1.702, 17.768], [7.68, 12.882, 17.776], [5.005, 10.109, 17.812], [4.994, 7.287, 17.837], [5.003, 4.457, 17.804], [5.0, 1.702, 17.769], [5.001, 12.883, 17.777], [2.326, 10.115, 17.817], [2.329, 7.282, 17.828], [2.327, 4.458, 17.804], [2.323, 1.705, 17.769], [2.328, 12.877, 17.772], [0.988, 11.497, 19.097], [0.994, 8.715, 19.102], [0.991, 5.878, 19.104], [0.984, 3.073, 19.093], [0.995, 0.318, 19.092], [6.338, 11.498, 19.094], [6.339, 8.712, 19.105], [6.335, 5.884, 19.101], [6.344, 3.065, 19.092], [6.342, 0.322, 19.091], [3.669, 11.497, 19.093], [3.659, 8.716, 19.106], [3.665, 5.878, 19.102], [3.664, 3.068, 19.095], [3.659, 0.322, 19.092], [7.677, 10.105, 20.413], [7.68, 7.32, 20.391], [7.671, 4.488, 20.379], [7.684, 1.682, 20.394], [7.677, 12.842, 20.412], [5.001, 10.106, 20.408], [4.996, 7.318, 20.395], [5.007, 4.485, 20.381], [5.002, 1.683, 20.387], [5.002, 12.845, 20.42], [2.328, 10.108, 20.409], [2.326, 7.314, 20.398], [2.327, 4.485, 20.375], [2.325, 1.687, 20.398], [2.331, 12.841, 20.416], [0.992, 11.467, 21.736], [0.998, 8.727, 21.705], [0.981, 5.909, 21.661], [0.985, 3.092, 21.663], [0.998, 0.288, 21.718], [6.333, 11.462, 21.736], [6.332, 8.725, 21.704], [6.339, 5.922, 21.666], [6.344, 3.073, 21.665], [6.342, 0.3, 21.716], [3.671, 11.459, 21.739], [3.657, 8.729, 21.709], [3.667, 5.907, 21.666], [3.668, 3.085, 21.664], [3.662, 0.298, 21.722]]}, "structure_relaxed_in_r2scan": {"lattice_angstrom": [[8.027, 0.0, 0.0], [0.0, 13.902, 0.0], [0.623, -5.823, 38.186]], "species": ["Cu", "Cu", "Cu", "Cu", "Cu", "Cu", "Cu", "Cu", "Cu", "Cu", "Cu", "Cu", "Cu", "Cu", "Cu", "Be", "Be", "Be", "Be", "Be", "Be", "Be", "Be", "Be", "Be", "Be", "Be", "Be", "Be", "Be", "Cu", "Cu", "Cu", "Cu", "Cu", "Cu", "Cu", "Cu", "Cu", "Cu", "Cu", "Cu", "Cu", "Cu", "Cu", "Ge", "Ge", "Ge", "Ge", "Ge", "Ge", "Ge", "Ge", "Ge", "Ge", "Ge", "Ge", "Ge", "Ge", "Ge", "Ge", "Ge", "Ge", "Ge", "Ge", "Ge", "Ge", "Ge", "Ge", "Ge", "Ge", "Ge", "Ge", "Ge", "Ge", "Ge", "Ge", "Ge", "Ge", "Ge", "Ge", "Ge", "Ge", "Ge", "Ge", "Ge", "Ge", "Ge", "Ge", "Ge", "Ge", "Ge", "Ge", "Ge", "Ge", "Ge", "Ge", "Ge", "Ge", "Ge", "Ge", "Ge", "Ge", "Ge", "Ge", "Ge", "Ge", "Ge", "Ge", "Ge", "Ge", "Ge", "Ge", "Ge", "Ge", "Ge", "Ge", "Ge", "Ge", "Ge", "Ge", "Ge", "Ge", "Ge", "Ge", "Ge", "Ge", "Ge", "Ge", "Ge", "Ge", "Ge", "Ge", "Ge", "Ge", "Ge", "Ge", "Ge", "Ge", "Ge", "Ge", "Ge", "Ge", "Ge", "Ge", "Ge", "Ge", "Ge", "Ge", "Ge", "Ge", "Ge", "Ge", "Ge", "Ge", "Ge", "Ge", "Ge", "Ge", "Ge", "Cu", "Cu", "Cu", "Cu", "Cu", "Cu", "Cu", "Cu", "Cu", "Cu", "Cu", "Cu", "Cu", "Cu", "Cu", "Be", "Be", "Be", "Be", "Be", "Be", "Be", "Be", "Be", "Be", "Be", "Be", "Be", "Be", "Be", "Cu", "Cu", "Cu", "Cu", "Cu", "Cu", "Cu", "Cu", "Cu", "Cu", "Cu", "Cu", "Cu", "Cu", "Cu", "Be", "Be", "Be", "Be", "Be", "Be", "Be", "Be", "Be", "Be", "Be", "Be", "Be", "Be", "Be", "Cu", "Cu", "Cu", "Cu", "Cu", "Cu", "Cu", "Cu", "Cu", "Cu", "Cu", "Cu", "Cu", "Cu", "Cu", "Be", "Be", "Be", "Be", "Be", "Be", "Be", "Be", "Be", "Be", "Be", "Be", "Be", "Be", "Be", "Cu", "Cu", "Cu", "Cu", "Cu", "Cu", "Cu", "Cu", "Cu", "Cu", "Cu", "Cu", "Cu", "Cu", "Cu", "Be", "Be", "Be", "Be", "Be", "Be", "Be", "Be", "Be", "Be", "Be", "Be", "Be", "Be", "Be"], "cartesian_positions_angstrom": [[1.709, 10.329, -15.301], [4.376, 7.52, -15.255], [7.029, 10.326, -15.268], [4.396, 10.33, -15.261], [7.085, 7.533, -15.237], [7.068, 13.144, -15.225], [4.367, 13.146, -15.215], [1.699, 7.54, -15.213], [1.698, 13.123, -15.189], [7.051, 4.748, -15.149], [7.053, 1.998, -15.136], [1.714, 4.731, -15.128], [4.386, 4.755, -15.117], [1.711, 2.01, -15.114], [4.373, 1.989, -15.106], [3.063, 8.947, -14.038], [0.334, 11.688, -14.032], [3.058, 11.694, -13.995], [5.746, 6.204, -13.958], [0.349, 8.97, -13.991], [5.708, 11.734, -14.001], [5.725, 8.911, -13.997], [0.394, 6.162, -13.917], [3.024, 6.187, -13.912], [5.768, 0.594, -13.919], [0.302, 3.363, -13.854], [2.987, 0.575, -13.864], [0.38, 0.596, -13.839], [3.091, 3.375, -13.802], [5.72, 3.372, -13.771], [1.698, 10.31, -12.78], [4.43, 13.124, -12.682], [7.051, 10.377, -12.71], [7.057, 7.548, -12.672], [4.363, 10.242, -12.682], [4.378, 7.597, -12.679], [1.762, 7.728, -12.624], [7.054, 13.028, -12.607], [1.613, 12.864, -12.59], [1.645, 4.707, -12.56], [4.469, 5.002, -12.515], [7.063, 4.869, -12.523], [7.049, 1.931, -12.496], [1.676, 2.098, -12.473], [4.402, 1.79, -12.461], [5.732, 3.396, -11.077], [0.36, 0.489, -11.071], [2.941, 11.442, -11.062], [5.686, 11.666, -11.031], [0.411, 6.315, -11.033], [0.399, 9.111, -11.054], [3.101, 6.366, -11.018], [5.725, 8.914, -11.067], [3.069, 3.493, -10.984], [3.036, 0.302, -10.99], [2.029, 10.496, -8.76], [5.978, 10.547, -8.679], [3.913, 6.929, -8.667], [8.015, 0.084, -8.646], [0.018, 6.955, -8.639], [6.052, 3.516, -8.624], [2.144, 3.489, -8.617], [3.908, 0.045, -8.614], [5.975, 8.14, -7.902], [0.018, 11.636, -7.855], [5.972, 1.191, -7.833], [0.071, 4.637, -7.819], [1.992, 8.178, -7.809], [3.964, 11.624, -7.756], [1.971, 1.208, -7.736], [4.073, 4.67, -7.734], [6.02, 8.11, -5.325], [2.007, 8.11, -5.325], [8.027, 11.585, -5.325], [6.02, 1.158, -5.325], [4.013, 11.585, -5.325], [2.007, 1.158, -5.325], [8.027, 4.634, -5.325], [4.013, 4.634, -5.325], [0.0, 9.268, -4.506], [4.013, 9.268, -4.506], [2.007, 12.744, -4.506], [0.0, 2.317, -4.506], [6.02, 12.744, -4.506], [4.013, 2.317, -4.506], [2.007, 5.793, -4.506], [6.02, 5.793, -4.506], [8.027, 9.268, -2.048], [4.013, 9.268, -2.048], [2.007, 12.744, -2.048], [8.027, 2.317, -2.048], [6.02, 12.744, -2.048], [4.013, 2.317, -2.048], [2.007, 5.793, -2.048], [6.02, 5.793, -2.048], [2.007, 10.427, -1.229], [6.02, 10.427, -1.229], [4.013, 13.902, -1.229], [2.007, 3.476, -1.229], [0.0, 13.902, -1.229], [6.02, 3.476, -1.229], [4.013, 6.951, -1.229], [0.0, 6.951, -1.229], [2.007, 10.427, 1.229], [6.02, 10.427, 1.229], [4.013, 13.902, 1.229], [2.007, 3.476, 1.229], [8.027, 13.902, 1.229], [6.02, 3.476, 1.229], [4.013, 6.951, 1.229], [8.027, 6.951, 1.229], [4.013, 11.585, 2.048], [0.0, 11.585, 2.048], [6.02, 1.158, 2.048], [4.013, 4.634, 2.048], [2.007, 1.158, 2.048], [0.0, 4.634, 2.048], [6.02, 8.11, 2.048], [2.007, 8.11, 2.048], [4.013, 11.585, 4.506], [8.027, 11.585, 4.506], [6.02, 1.158, 4.506], [4.013, 4.634, 4.506], [2.007, 1.158, 4.506], [8.027, 4.634, 4.506], [6.02, 8.11, 4.506], [2.007, 8.11, 4.506], [6.02, 12.744, 5.325], [2.007, 12.744, 5.325], [0.0, 2.317, 5.325], [6.02, 5.793, 5.325], [4.013, 2.317, 5.325], [2.007, 5.793, 5.325], [0.0, 9.268, 5.325], [4.013, 9.268, 5.325], [7.974, 2.296, 7.734], [2.005, 5.756, 7.735], [2.051, 12.738, 7.742], [3.951, 2.309, 7.832], [6.063, 5.763, 7.84], [6.075, 12.76, 7.833], [7.993, 9.25, 7.841], [1.884, 3.46, 8.611], [0.117, 0.028, 8.621], [3.999, 6.853, 8.648], [5.99, 3.429, 8.632], [4.029, -0.004, 8.632], [0.078, 6.898, 8.684], [1.891, 10.492, 8.708], [6.015, 10.464, 8.707], [3.957, 9.274, 7.948], [0.968, 3.408, 10.974], [1.022, 0.164, 10.985], [0.864, 6.214, 11.03], [3.668, 6.092, 11.03], [6.335, 3.206, 11.071], [1.002, 11.14, 11.024], [3.657, 0.251, 11.07], [6.403, 11.212, 11.068], [3.69, 8.776, 11.143], [2.363, 1.939, 12.422], [7.657, 1.608, 12.442], [4.996, 1.738, 12.468], [2.392, 12.546, 12.495], [5.019, 12.703, 12.499], [4.998, 4.652, 12.539], [7.568, 4.79, 12.548], [7.601, 12.904, 12.545], [2.394, 4.548, 12.594], [2.234, 7.425, 12.64], [5.067, 7.33, 12.668], [7.688, 9.843, 12.661], [2.29, 10.009, 12.719], [5.09, 9.969, 12.682], [7.654, 7.318, 12.764], [3.656, 0.307, 13.733], [6.334, 3.137, 13.782], [1.044, 0.322, 13.769], [0.95, 3.167, 13.809], [6.274, 0.334, 13.834], [3.725, 3.148, 13.856], [3.66, 5.942, 13.95], [6.36, 11.44, 13.911], [0.952, 11.431, 13.921], [1.016, 5.917, 13.978], [3.714, 11.381, 13.94], [3.666, 8.696, 13.978], [6.29, 5.947, 14.004], [6.33, 8.633, 14.038], [0.997, 8.662, 14.06], [2.325, 1.734, 15.052], [7.687, 1.714, 15.064], [4.997, 1.716, 15.103], [2.335, 12.86, 15.101], [7.666, 4.504, 15.146], [7.683, 12.879, 15.118], [2.331, 4.471, 15.172], [4.992, 12.862, 15.132], [5.006, 4.486, 15.174], [2.34, 7.284, 15.24], [4.969, 7.293, 15.273], [5.031, 10.075, 15.25], [7.672, 10.082, 15.233], [2.319, 10.1, 15.259], [7.686, 7.265, 15.298], [0.989, 11.504, 16.496], [0.996, 8.692, 16.546], [1.008, 5.863, 16.524], [0.982, 3.088, 16.446], [0.996, 0.348, 16.428], [6.342, 11.51, 16.5], [6.347, 8.677, 16.553], [6.326, 5.874, 16.523], [6.353, 3.08, 16.452], [6.346, 0.349, 16.429], [3.672, 11.491, 16.491], [3.651, 8.711, 16.541], [3.653, 5.856, 16.524], [3.66, 3.076, 16.453], [3.653, 0.345, 16.435], [7.675, 10.104, 17.801], [7.683, 7.28, 17.822], [7.675, 4.476, 17.776], [7.685, 1.704, 17.748], [7.682, 12.872, 17.756], [5.011, 10.099, 17.806], [4.989, 7.293, 17.82], [5.005, 4.469, 17.777], [5.002, 1.703, 17.745], [5.001, 12.876, 17.763], [2.324, 10.112, 17.81], [2.33, 7.289, 17.81], [2.327, 4.459, 17.785], [2.324, 1.703, 17.743], [2.33, 12.876, 17.76], [0.988, 11.493, 19.094], [0.991, 8.714, 19.101], [0.997, 5.88, 19.088], [0.987, 3.079, 19.072], [0.993, 0.318, 19.078], [6.338, 11.496, 19.091], [6.347, 8.708, 19.11], [6.334, 5.89, 19.09], [6.34, 3.068, 19.072], [6.346, 0.322, 19.078], [3.671, 11.492, 19.091], [3.656, 8.716, 19.107], [3.662, 5.884, 19.091], [3.669, 3.069, 19.073], [3.66, 0.322, 19.079], [7.678, 10.103, 20.409], [7.687, 7.313, 20.381], [7.668, 4.488, 20.365], [7.692, 1.691, 20.376], [7.676, 12.84, 20.403], [5.003, 10.1, 20.405], [4.997, 7.319, 20.386], [5.008, 4.489, 20.362], [4.999, 1.68, 20.369], [5.002, 12.844, 20.413], [2.328, 10.103, 20.407], [2.327, 7.313, 20.386], [2.333, 4.486, 20.359], [2.322, 1.688, 20.382], [2.332, 12.837, 20.411], [0.991, 11.457, 21.724], [1.0, 8.721, 21.686], [0.986, 5.906, 21.64], [0.992, 3.103, 21.634], [0.998, 0.287, 21.688], [6.333, 11.454, 21.717], [6.336, 8.717, 21.692], [6.336, 5.932, 21.634], [6.334, 3.071, 21.633], [6.346, 0.307, 21.692], [3.673, 11.46, 21.721], [3.657, 8.718, 21.693], [3.666, 5.916, 21.633], [3.674, 3.089, 21.64], [3.662, 0.3, 21.694]]}}, {"contact_face": "(110)", "contact_strains_percent": [3.5, -3.0], "area_angstrom2": 111.6, "formula": "Be77Cu77Ge128", "electron_barrier_eV": 0.79, "hole_barrier_eV": -0.14, "interface_energy_J_per_m2": 1.15, "k_mesh": [4, 2, 1], "largest_force_eV_per_angstrom": 0.053, "relaxation_settled": true, "thickest_mixed_layer_angstrom": 0.0, "contact_atoms": 154, "contact_atoms_over_3.6_angstrom_from_the_semiconductors": 110, "structure_from_the_learned_potential": {"lattice_angstrom": [[8.027, 0.0, 0.0], [0.0, 13.902, 0.0], [2.732, 0.956, 39.786]], "species": ["Cu", "Cu", "Cu", "Be", "Cu", "Cu", "Cu", "Be", "Be", "Cu", "Be", "Be", "Cu", "Cu", "Cu", "Cu", "Be", "Be", "Be", "Be", "Be", "Be", "Be", "Be", "Be", "Be", "Be", "Cu", "Cu", "Be", "Cu", "Be", "Be", "Cu", "Be", "Cu", "Be", "Be", "Cu", "Cu", "Cu", "Cu", "Cu", "Cu", "Ge", "Ge", "Ge", "Ge", "Ge", "Ge", "Ge", "Ge", "Ge", "Ge", "Ge", "Ge", "Ge", "Ge", "Ge", "Ge", "Ge", "Ge", "Ge", "Ge", "Ge", "Ge", "Ge", "Ge", "Ge", "Ge", "Ge", "Ge", "Ge", "Ge", "Ge", "Ge", "Ge", "Ge", "Ge", "Ge", "Ge", "Ge", "Ge", "Ge", "Ge", "Ge", "Ge", "Ge", "Ge", "Ge", "Ge", "Ge", "Ge", "Ge", "Ge", "Ge", "Ge", "Ge", "Ge", "Ge", "Ge", "Ge", "Ge", "Ge", "Ge", "Ge", "Ge", "Ge", "Ge", "Ge", "Ge", "Ge", "Ge", "Ge", "Ge", "Ge", "Ge", "Ge", "Ge", "Ge", "Ge", "Ge", "Ge", "Ge", "Ge", "Ge", "Ge", "Ge", "Ge", "Ge", "Ge", "Ge", "Ge", "Ge", "Ge", "Ge", "Ge", "Ge", "Ge", "Ge", "Ge", "Ge", "Ge", "Ge", "Ge", "Ge", "Ge", "Ge", "Ge", "Ge", "Ge", "Ge", "Ge", "Ge", "Ge", "Ge", "Ge", "Ge", "Ge", "Ge", "Ge", "Ge", "Ge", "Ge", "Ge", "Ge", "Ge", "Ge", "Ge", "Ge", "Ge", "Ge", "Cu", "Cu", "Cu", "Cu", "Cu", "Cu", "Cu", "Be", "Cu", "Be", "Cu", "Be", "Be", "Cu", "Be", "Be", "Be", "Cu", "Be", "Be", "Be", "Be", "Be", "Be", "Be", "Be", "Be", "Be", "Cu", "Cu", "Be", "Cu", "Cu", "Be", "Cu", "Be", "Cu", "Be", "Cu", "Cu", "Be", "Cu", "Cu", "Cu", "Cu", "Be", "Cu", "Be", "Cu", "Be", "Cu", "Be", "Cu", "Be", "Cu", "Be", "Cu", "Be", "Cu", "Be", "Cu", "Be", "Cu", "Be", "Cu", "Be", "Cu", "Be", "Cu", "Be", "Cu", "Be", "Cu", "Be", "Cu", "Be", "Cu", "Be", "Cu", "Be", "Cu", "Be", "Cu", "Be", "Cu", "Be", "Cu", "Be", "Cu", "Be", "Cu", "Be", "Cu", "Be", "Cu", "Be", "Cu", "Be", "Cu", "Be", "Cu", "Be", "Cu", "Be", "Cu", "Be", "Cu", "Be", "Cu", "Be"], "cartesian_positions_angstrom": [[5.694, 6.248, -16.199], [2.021, 4.972, -16.161], [0.602, 10.013, -16.161], [5.69, 13.202, -16.138], [4.971, 8.764, -16.138], [2.755, 2.464, -16.136], [7.883, 12.578, -16.128], [0.563, 3.075, -16.118], [2.043, 11.906, -16.112], [7.138, 1.184, -16.112], [1.313, 0.563, -16.099], [4.944, 1.795, -16.077], [1.326, 7.509, -16.079], [4.244, 11.3, -16.08], [3.502, 13.826, -16.078], [6.395, 3.702, -16.076], [6.434, 10.649, -16.063], [2.786, 9.422, -16.054], [7.163, 8.123, -16.038], [7.87, 5.626, -16.026], [4.22, 4.392, -15.998], [3.508, 6.84, -15.989], [0.204, 11.293, -14.354], [5.315, 7.477, -14.323], [6.027, 5.03, -14.296], [1.677, 6.193, -14.279], [2.442, 3.718, -14.284], [1.678, 13.194, -14.258], [6.04, 11.936, -14.251], [0.91, 8.805, -14.256], [0.931, 1.807, -14.248], [4.584, 9.984, -14.25], [3.141, 1.251, -14.249], [0.216, 4.314, -14.237], [7.496, 13.788, -14.239], [4.602, 3.066, -14.209], [6.819, 2.417, -14.225], [3.84, 12.572, -14.221], [5.323, 0.526, -14.207], [3.139, 8.166, -14.183], [6.804, 9.411, -14.184], [2.425, 10.702, -14.18], [7.468, 6.856, -14.132], [3.841, 5.61, -14.062], [6.045, 5.83, -12.099], [3.965, 9.302, -12.052], [2.042, 5.749, -12.04], [6.05, 12.844, -12.043], [0.061, 9.233, -12.041], [0.01, 2.338, -12.04], [3.94, 2.294, -12.024], [2.05, 12.692, -11.984], [6.04, 10.448, -11.221], [5.989, 3.48, -11.177], [4.037, 6.97, -11.151], [0.05, 0.021, -11.11], [0.039, 6.937, -11.1], [4.024, 13.901, -11.084], [1.983, 3.476, -11.069], [2.001, 10.417, -11.039], [6.025, 10.425, -8.686], [6.018, 3.478, -8.665], [4.036, 6.957, -8.649], [0.003, 13.903, -8.624], [0.008, 6.943, -8.619], [4.024, 13.902, -8.607], [2.009, 3.482, -8.602], [2.004, 10.425, -8.58], [6.031, 8.121, -7.799], [4.026, 4.642, -7.797], [4.032, 11.577, -7.793], [6.028, 1.171, -7.792], [8.011, 11.584, -7.791], [2.022, 8.096, -7.79], [8.017, 4.628, -7.79], [2.01, 1.158, -7.787], [6.02, 8.11, -5.325], [2.007, 8.11, -5.325], [8.027, 11.585, -5.325], [6.02, 1.158, -5.325], [4.013, 11.585, -5.325], [2.007, 1.158, -5.325], [8.027, 4.634, -5.325], [4.013, 4.634, -5.325], [0.0, 9.268, -4.506], [4.013, 9.268, -4.506], [2.007, 12.744, -4.506], [0.0, 2.317, -4.506], [6.02, 12.744, -4.506], [4.013, 2.317, -4.506], [2.007, 5.793, -4.506], [6.02, 5.793, -4.506], [8.027, 9.268, -2.048], [4.013, 9.268, -2.048], [2.007, 12.744, -2.048], [8.027, 2.317, -2.048], [6.02, 12.744, -2.048], [4.013, 2.317, -2.048], [2.007, 5.793, -2.048], [6.02, 5.793, -2.048], [2.007, 10.427, -1.229], [6.02, 10.427, -1.229], [4.013, 13.902, -1.229], [2.007, 3.476, -1.229], [0.0, 13.902, -1.229], [6.02, 3.476, -1.229], [4.013, 6.951, -1.229], [0.0, 6.951, -1.229], [2.007, 10.427, 1.229], [6.02, 10.427, 1.229], [4.013, 13.902, 1.229], [2.007, 3.476, 1.229], [8.027, 13.902, 1.229], [6.02, 3.476, 1.229], [4.013, 6.951, 1.229], [8.027, 6.951, 1.229], [4.013, 11.585, 2.048], [0.0, 11.585, 2.048], [6.02, 1.158, 2.048], [4.013, 4.634, 2.048], [2.007, 1.158, 2.048], [0.0, 4.634, 2.048], [6.02, 8.11, 2.048], [2.007, 8.11, 2.048], [4.013, 11.585, 4.506], [8.027, 11.585, 4.506], [6.02, 1.158, 4.506], [4.013, 4.634, 4.506], [2.007, 1.158, 4.506], [8.027, 4.634, 4.506], [6.02, 8.11, 4.506], [2.007, 8.11, 4.506], [6.02, 12.744, 5.325], [2.007, 12.744, 5.325], [0.0, 2.317, 5.325], [6.02, 5.793, 5.325], [4.013, 2.317, 5.325], [2.007, 5.793, 5.325], [0.0, 9.268, 5.325], [4.013, 9.268, 5.325], [1.998, 5.797, 7.784], [1.991, 12.762, 7.786], [4.023, 2.327, 7.787], [6.012, 5.776, 7.789], [4.029, 9.272, 7.79], [8.006, 9.276, 7.791], [6.01, 12.729, 7.796], [8.01, 2.312, 7.796], [2.006, 10.434, 8.574], [2.002, 3.474, 8.596], [4.009, 0.009, 8.608], [4.011, 6.949, 8.614], [8.01, 6.952, 8.611], [8.002, 13.898, 8.645], [6.019, 3.471, 8.673], [6.015, 10.427, 8.69], [2.011, 10.433, 11.031], [2.023, 3.472, 11.059], [3.972, 0.011, 11.082], [3.966, 6.928, 11.092], [8.001, 6.959, 11.091], [8.004, 13.89, 11.145], [6.038, 3.474, 11.192], [6.003, 10.417, 11.227], [1.966, 8.151, 11.958], [0.072, 4.656, 12.021], [1.975, 1.2, 12.027], [3.943, 11.62, 12.033], [3.982, 4.618, 12.043], [0.06, 11.562, 12.054], [5.973, 8.022, 12.062], [5.986, 1.115, 12.109], [0.071, 1.519, 14.092], [4.444, 0.261, 14.134], [1.46, 10.328, 14.176], [0.765, 12.851, 14.172], [5.137, 11.616, 14.202], [6.603, 6.594, 14.212], [3.681, 2.814, 14.214], [4.434, 7.248, 14.236], [7.325, 4.051, 14.21], [5.117, 4.683, 14.233], [2.985, 5.325, 14.229], [0.769, 5.864, 14.25], [7.344, 11.025, 14.244], [5.888, 9.088, 14.236], [0.055, 8.432, 14.248], [2.994, 12.188, 14.254], [1.455, 3.454, 14.273], [2.228, 7.834, 14.258], [5.899, 2.075, 14.285], [2.23, 0.911, 14.273], [6.607, 13.584, 14.302], [3.689, 9.748, 14.339], [0.388, 0.27, 15.988], [4.05, 1.494, 16.012], [7.702, 2.734, 16.012], [4.76, 12.904, 16.04], [5.488, 10.362, 16.065], [1.108, 11.601, 16.058], [2.571, 13.508, 16.072], [5.529, 3.409, 16.076], [6.978, 5.317, 16.07], [0.398, 7.19, 16.086], [7.677, 9.725, 16.087], [2.587, 6.552, 16.092], [4.786, 5.941, 16.104], [1.851, 9.119, 16.097], [6.947, 12.265, 16.109], [3.336, 4.048, 16.103], [4.038, 8.451, 16.122], [1.873, 2.158, 16.129], [6.234, 7.824, 16.137], [1.142, 4.661, 16.155], [3.295, 11.008, 16.168], [6.23, 0.876, 16.208], [1.48, 10.364, 17.988], [3.667, 9.717, 18.012], [5.861, 9.105, 17.997], [0.024, 8.458, 17.986], [2.217, 7.829, 17.995], [4.416, 7.193, 18.006], [0.751, 12.896, 17.958], [2.938, 12.276, 18.015], [5.133, 11.625, 17.983], [7.318, 10.991, 17.995], [0.039, 1.51, 17.968], [2.222, 0.867, 17.996], [4.404, 0.25, 17.975], [6.592, 13.496, 18.032], [7.336, 4.034, 17.974], [1.508, 3.4, 18.022], [3.693, 2.765, 17.972], [5.877, 2.169, 18.023], [6.604, 6.555, 17.994], [0.766, 5.946, 18.009], [2.954, 5.307, 17.999], [5.146, 4.66, 17.994], [7.696, 9.733, 19.881], [1.854, 9.09, 19.894], [4.044, 8.46, 19.891], [6.232, 7.832, 19.898], [0.389, 7.197, 19.89], [2.583, 6.57, 19.896], [6.958, 12.248, 19.902], [1.124, 11.629, 19.881], [3.312, 10.991, 19.893], [5.502, 10.35, 19.901], [6.238, 0.881, 19.898], [0.395, 0.24, 19.885], [2.586, 13.523, 19.89], [4.773, 12.886, 19.888], [5.503, 3.407, 19.895], [7.693, 2.783, 19.888], [1.85, 2.139, 19.891], [4.045, 1.509, 19.882], [4.777, 5.935, 19.889], [6.964, 5.293, 19.9], [1.128, 4.67, 19.89], [3.314, 4.035, 19.887], [5.875, 9.087, 21.824], [0.036, 8.476, 21.748], [2.224, 7.83, 21.808], [4.405, 7.213, 21.772], [6.591, 6.567, 21.82], [0.751, 5.907, 21.765], [5.147, 11.614, 21.796], [7.336, 10.997, 21.782], [1.493, 10.356, 21.801], [3.689, 9.703, 21.768], [4.41, 0.251, 21.786], [6.603, 13.516, 21.8], [0.768, 12.877, 21.787], [2.961, 12.26, 21.774], [3.677, 2.771, 21.78], [5.864, 2.131, 21.785], [0.024, 1.52, 21.79], [2.213, 0.884, 21.773], [2.935, 5.312, 21.802], [5.121, 4.666, 21.76], [7.318, 4.046, 21.819], [1.482, 3.413, 21.784]]}, "structure_relaxed_in_r2scan": {"lattice_angstrom": [[8.027, 0.0, 0.0], [0.0, 13.902, 0.0], [2.72, 0.958, 39.776]], "species": ["Cu", "Cu", "Cu", "Be", "Cu", "Cu", "Cu", "Be", "Be", "Cu", "Be", "Be", "Cu", "Cu", "Cu", "Cu", "Be", "Be", "Be", "Be", "Be", "Be", "Be", "Be", "Be", "Be", "Be", "Cu", "Cu", "Be", "Cu", "Be", "Be", "Cu", "Be", "Cu", "Be", "Be", "Cu", "Cu", "Cu", "Cu", "Cu", "Cu", "Ge", "Ge", "Ge", "Ge", "Ge", "Ge", "Ge", "Ge", "Ge", "Ge", "Ge", "Ge", "Ge", "Ge", "Ge", "Ge", "Ge", "Ge", "Ge", "Ge", "Ge", "Ge", "Ge", "Ge", "Ge", "Ge", "Ge", "Ge", "Ge", "Ge", "Ge", "Ge", "Ge", "Ge", "Ge", "Ge", "Ge", "Ge", "Ge", "Ge", "Ge", "Ge", "Ge", "Ge", "Ge", "Ge", "Ge", "Ge", "Ge", "Ge", "Ge", "Ge", "Ge", "Ge", "Ge", "Ge", "Ge", "Ge", "Ge", "Ge", "Ge", "Ge", "Ge", "Ge", "Ge", "Ge", "Ge", "Ge", "Ge", "Ge", "Ge", "Ge", "Ge", "Ge", "Ge", "Ge", "Ge", "Ge", "Ge", "Ge", "Ge", "Ge", "Ge", "Ge", "Ge", "Ge", "Ge", "Ge", "Ge", "Ge", "Ge", "Ge", "Ge", "Ge", "Ge", "Ge", "Ge", "Ge", "Ge", "Ge", "Ge", "Ge", "Ge", "Ge", "Ge", "Ge", "Ge", "Ge", "Ge", "Ge", "Ge", "Ge", "Ge", "Ge", "Ge", "Ge", "Ge", "Ge", "Ge", "Ge", "Ge", "Ge", "Ge", "Ge", "Ge", "Ge", "Ge", "Ge", "Cu", "Cu", "Cu", "Cu", "Cu", "Cu", "Cu", "Be", "Cu", "Be", "Cu", "Be", "Be", "Cu", "Be", "Be", "Be", "Cu", "Be", "Be", "Be", "Be", "Be", "Be", "Be", "Be", "Be", "Be", "Cu", "Cu", "Be", "Cu", "Cu", "Be", "Cu", "Be", "Cu", "Be", "Cu", "Cu", "Be", "Cu", "Cu", "Cu", "Cu", "Be", "Cu", "Be", "Cu", "Be", "Cu", "Be", "Cu", "Be", "Cu", "Be", "Cu", "Be", "Cu", "Be", "Cu", "Be", "Cu", "Be", "Cu", "Be", "Cu", "Be", "Cu", "Be", "Cu", "Be", "Cu", "Be", "Cu", "Be", "Cu", "Be", "Cu", "Be", "Cu", "Be", "Cu", "Be", "Cu", "Be", "Cu", "Be", "Cu", "Be", "Cu", "Be", "Cu", "Be", "Cu", "Be", "Cu", "Be", "Cu", "Be", "Cu", "Be", "Cu", "Be", "Cu", "Be", "Cu", "Be", "Cu", "Be"], "cartesian_positions_angstrom": [[5.7, 6.234, -16.208], [2.016, 4.975, -16.174], [0.598, 10.01, -16.165], [5.694, 13.195, -16.168], [4.962, 8.775, -16.149], [2.763, 2.451, -16.131], [7.889, 12.576, -16.111], [0.573, 3.076, -16.125], [2.039, 11.898, -16.127], [7.14, 1.177, -16.103], [1.317, 0.565, -16.074], [4.943, 1.8, -16.099], [1.329, 7.509, -16.076], [4.246, 11.297, -16.063], [3.505, 13.819, -16.068], [6.397, 3.693, -16.064], [6.44, 10.656, -16.038], [2.777, 9.414, -16.063], [7.15, 8.102, -16.036], [7.871, 5.626, -16.02], [4.22, 4.384, -15.982], [3.517, 6.851, -15.973], [0.189, 11.268, -14.338], [5.313, 7.477, -14.35], [6.029, 5.03, -14.301], [1.681, 6.186, -14.291], [2.451, 3.73, -14.312], [1.679, 13.182, -14.264], [6.04, 11.959, -14.265], [0.915, 8.816, -14.264], [0.923, 1.812, -14.245], [4.598, 9.978, -14.247], [3.132, 1.235, -14.232], [0.213, 4.301, -14.238], [7.509, 13.79, -14.232], [4.596, 3.043, -14.216], [6.811, 2.404, -14.223], [3.84, 12.571, -14.216], [5.321, 0.522, -14.246], [3.137, 8.172, -14.172], [6.802, 9.395, -14.189], [2.426, 10.699, -14.193], [7.483, 6.849, -14.126], [3.847, 5.606, -14.066], [6.022, 5.821, -12.081], [3.973, 9.298, -12.026], [2.056, 5.771, -12.029], [6.054, 12.816, -12.014], [0.037, 9.246, -12.015], [0.015, 2.343, -12.008], [3.963, 2.297, -11.997], [2.048, 12.715, -11.958], [6.034, 10.445, -11.147], [6.001, 3.482, -11.129], [4.038, 6.981, -11.094], [0.047, 0.03, -11.07], [0.03, 6.938, -11.099], [4.037, 13.904, -11.056], [1.998, 3.491, -11.055], [1.998, 10.428, -11.038], [6.019, 10.419, -8.645], [6.017, 3.475, -8.638], [4.021, 6.952, -8.618], [-0.002, 13.896, -8.604], [0.0, 6.94, -8.62], [4.017, 13.896, -8.594], [2.001, 3.476, -8.598], [2.0, 10.42, -8.585], [6.024, 8.11, -7.794], [4.016, 4.634, -7.792], [4.02, 11.575, -7.788], [6.021, 1.164, -7.789], [8.015, 11.579, -7.786], [2.008, 8.099, -7.788], [8.018, 4.63, -7.787], [2.006, 1.156, -7.785], [6.02, 8.11, -5.325], [2.007, 8.11, -5.325], [8.027, 11.585, -5.325], [6.02, 1.158, -5.325], [4.013, 11.585, -5.325], [2.007, 1.158, -5.325], [8.027, 4.634, -5.325], [4.013, 4.634, -5.325], [0.0, 9.268, -4.506], [4.013, 9.268, -4.506], [2.007, 12.744, -4.506], [0.0, 2.317, -4.506], [6.02, 12.744, -4.506], [4.013, 2.317, -4.506], [2.007, 5.793, -4.506], [6.02, 5.793, -4.506], [8.027, 9.268, -2.048], [4.013, 9.268, -2.048], [2.007, 12.744, -2.048], [8.027, 2.317, -2.048], [6.02, 12.744, -2.048], [4.013, 2.317, -2.048], [2.007, 5.793, -2.048], [6.02, 5.793, -2.048], [2.007, 10.427, -1.229], [6.02, 10.427, -1.229], [4.013, 13.902, -1.229], [2.007, 3.476, -1.229], [0.0, 13.902, -1.229], [6.02, 3.476, -1.229], [4.013, 6.951, -1.229], [0.0, 6.951, -1.229], [2.007, 10.427, 1.229], [6.02, 10.427, 1.229], [4.013, 13.902, 1.229], [2.007, 3.476, 1.229], [8.027, 13.902, 1.229], [6.02, 3.476, 1.229], [4.013, 6.951, 1.229], [8.027, 6.951, 1.229], [4.013, 11.585, 2.048], [0.0, 11.585, 2.048], [6.02, 1.158, 2.048], [4.013, 4.634, 2.048], [2.007, 1.158, 2.048], [0.0, 4.634, 2.048], [6.02, 8.11, 2.048], [2.007, 8.11, 2.048], [4.013, 11.585, 4.506], [8.027, 11.585, 4.506], [6.02, 1.158, 4.506], [4.013, 4.634, 4.506], [2.007, 1.158, 4.506], [8.027, 4.634, 4.506], [6.02, 8.11, 4.506], [2.007, 8.11, 4.506], [6.02, 12.744, 5.325], [2.007, 12.744, 5.325], [0.0, 2.317, 5.325], [6.02, 5.793, 5.325], [4.013, 2.317, 5.325], [2.007, 5.793, 5.325], [0.0, 9.268, 5.325], [4.013, 9.268, 5.325], [2.005, 5.795, 7.786], [2.002, 12.756, 7.788], [4.021, 2.32, 7.787], [6.02, 5.781, 7.786], [4.022, 9.272, 7.787], [8.019, 9.275, 7.788], [6.015, 12.738, 7.792], [8.021, 2.313, 7.794], [2.01, 10.436, 8.583], [2.01, 3.475, 8.598], [4.015, 0.009, 8.614], [4.019, 6.952, 8.597], [8.017, 6.956, 8.598], [8.014, 13.898, 8.624], [6.021, 3.472, 8.643], [6.02, 10.429, 8.644], [2.01, 10.413, 11.037], [2.015, 3.449, 11.054], [3.979, 0.002, 11.09], [3.974, 6.912, 11.06], [8.0, 6.945, 11.063], [8.001, 13.87, 11.105], [6.031, 3.467, 11.139], [6.004, 10.406, 11.146], [1.977, 8.119, 11.929], [0.055, 4.644, 12.0], [1.962, 1.167, 12.018], [3.969, 11.595, 12.007], [3.987, 4.606, 12.02], [0.042, 11.549, 12.034], [5.981, 8.041, 12.038], [6.008, 1.126, 12.1], [0.068, 1.522, 14.098], [4.439, 0.272, 14.118], [1.466, 10.341, 14.196], [0.771, 12.849, 14.165], [5.137, 11.625, 14.204], [6.604, 6.606, 14.248], [3.686, 2.824, 14.215], [4.417, 7.244, 14.227], [7.329, 4.075, 14.222], [5.129, 4.702, 14.23], [2.99, 5.314, 14.236], [0.773, 5.878, 14.237], [7.331, 11.027, 14.248], [5.888, 9.063, 14.261], [0.061, 8.449, 14.242], [2.996, 12.19, 14.266], [1.447, 3.445, 14.303], [2.222, 7.842, 14.258], [5.897, 2.077, 14.302], [2.231, 0.918, 14.286], [6.614, 13.582, 14.333], [3.706, 9.772, 14.317], [0.386, 0.26, 15.98], [4.057, 1.498, 16.006], [7.705, 2.744, 16.0], [4.774, 12.925, 16.034], [5.486, 10.359, 16.045], [1.121, 11.617, 16.078], [2.572, 13.513, 16.077], [5.528, 3.422, 16.068], [6.98, 5.318, 16.087], [0.399, 7.198, 16.073], [7.679, 9.73, 16.078], [2.584, 6.556, 16.072], [4.786, 5.947, 16.095], [1.858, 9.124, 16.107], [6.959, 12.253, 16.123], [3.329, 4.045, 16.119], [4.038, 8.453, 16.102], [1.884, 2.152, 16.143], [6.236, 7.833, 16.179], [1.136, 4.674, 16.152], [3.304, 11.01, 16.169], [6.23, 0.886, 16.219], [1.5, 10.364, 17.985], [3.67, 9.71, 18.014], [5.871, 9.132, 17.999], [0.022, 8.457, 17.986], [2.223, 7.823, 17.99], [4.426, 7.2, 18.013], [0.76, 12.912, 17.97], [2.936, 12.276, 18.01], [5.146, 11.628, 17.974], [7.335, 10.983, 18.012], [0.033, 1.513, 17.957], [2.228, 0.87, 18.008], [4.412, 0.246, 17.98], [6.595, 13.491, 18.024], [7.324, 4.021, 17.983], [1.508, 3.41, 18.018], [3.677, 2.76, 17.972], [5.868, 2.188, 18.023], [6.599, 6.546, 17.991], [0.759, 5.96, 18.017], [2.94, 5.317, 17.986], [5.138, 4.669, 17.991], [7.7, 9.728, 19.892], [1.855, 9.1, 19.885], [4.04, 8.462, 19.897], [6.23, 7.828, 19.872], [0.391, 7.202, 19.906], [2.584, 6.565, 19.889], [6.949, 12.255, 19.886], [1.12, 11.622, 19.869], [3.31, 10.992, 19.888], [5.503, 10.358, 19.904], [6.232, 0.878, 19.874], [0.394, 0.251, 19.902], [2.585, 13.52, 19.876], [4.769, 12.884, 19.897], [5.5, 3.411, 19.889], [7.69, 2.775, 19.896], [1.846, 2.144, 19.88], [4.039, 1.512, 19.882], [4.777, 5.933, 19.896], [6.962, 5.304, 19.888], [1.128, 4.667, 19.885], [3.312, 4.039, 19.883], [5.863, 9.072, 21.81], [0.031, 8.483, 21.753], [2.212, 7.831, 21.791], [4.394, 7.218, 21.759], [6.591, 6.568, 21.82], [0.756, 5.891, 21.755], [5.125, 11.608, 21.788], [7.316, 11.011, 21.76], [1.476, 10.358, 21.805], [3.683, 9.705, 21.764], [4.399, 0.262, 21.785], [6.597, 13.52, 21.793], [0.754, 12.854, 21.779], [2.957, 12.271, 21.764], [3.684, 2.764, 21.782], [5.867, 2.124, 21.769], [0.024, 1.525, 21.787], [2.199, 0.88, 21.757], [2.946, 5.316, 21.798], [5.117, 4.656, 21.755], [7.325, 4.062, 21.802], [1.482, 3.412, 21.784]]}}, {"contact_face": "(100)", "contact_strains_percent": [-2.7, -6.4], "area_angstrom2": 97.6, "formula": "Be60Cu75Ge112", "electron_barrier_eV": 0.71, "hole_barrier_eV": -0.06, "interface_energy_J_per_m2": 1.18, "k_mesh": [4, 4, 1], "largest_force_eV_per_angstrom": 0.024, "relaxation_settled": true, "thickest_mixed_layer_angstrom": 0.0, "contact_atoms": 135, "contact_atoms_over_3.6_angstrom_from_the_semiconductors": 103, "structure_from_the_learned_potential": {"lattice_angstrom": [[-2.007, 10.427, 0.0], [-8.027, -6.951, 0.0], [0.795, -4.549, 39.967]], "species": ["Cu", "Cu", "Cu", "Cu", "Cu", "Cu", "Cu", "Cu", "Cu", "Cu", "Cu", "Cu", "Cu", "Cu", "Cu", "Be", "Be", "Be", "Be", "Be", "Be", "Be", "Be", "Be", "Be", "Be", "Be", "Be", "Be", "Be", "Cu", "Cu", "Cu", "Cu", "Cu", "Cu", "Cu", "Cu", "Cu", "Cu", "Cu", "Cu", "Cu", "Cu", "Cu", "Ge", "Ge", "Ge", "Ge", "Ge", "Ge", "Ge", "Ge", "Ge", "Ge", "Ge", "Ge", "Ge", "Ge", "Ge", "Ge", "Ge", "Ge", "Ge", "Ge", "Ge", "Ge", "Ge", "Ge", "Ge", "Ge", "Ge", "Ge", "Ge", "Ge", "Ge", "Ge", "Ge", "Ge", "Ge", "Ge", "Ge", "Ge", "Ge", "Ge", "Ge", "Ge", "Ge", "Ge", "Ge", "Ge", "Ge", "Ge", "Ge", "Ge", "Ge", "Ge", "Ge", "Ge", "Ge", "Ge", "Ge", "Ge", "Ge", "Ge", "Ge", "Ge", "Ge", "Ge", "Ge", "Ge", "Ge", "Ge", "Ge", "Ge", "Ge", "Ge", "Ge", "Ge", "Ge", "Ge", "Ge", "Ge", "Ge", "Ge", "Ge", "Ge", "Ge", "Ge", "Ge", "Ge", "Ge", "Ge", "Ge", "Ge", "Ge", "Ge", "Ge", "Ge", "Ge", "Ge", "Ge", "Ge", "Ge", "Ge", "Ge", "Ge", "Ge", "Ge", "Ge", "Ge", "Ge", "Ge", "Ge", "Ge", "Ge", "Ge", "Cu", "Cu", "Cu", "Cu", "Cu", "Cu", "Cu", "Cu", "Cu", "Cu", "Cu", "Cu", "Cu", "Cu", "Cu", "Be", "Be", "Be", "Be", "Be", "Be", "Be", "Be", "Be", "Be", "Be", "Be", "Be", "Be", "Be", "Cu", "Cu", "Cu", "Cu", "Cu", "Cu", "Cu", "Cu", "Cu", "Cu", "Cu", "Cu", "Cu", "Cu", "Cu", "Be", "Be", "Be", "Be", "Be", "Be", "Be", "Be", "Be", "Be", "Be", "Be", "Be", "Be", "Be", "Cu", "Cu", "Cu", "Cu", "Cu", "Cu", "Cu", "Cu", "Cu", "Cu", "Cu", "Cu", "Cu", "Cu", "Cu", "Be", "Be", "Be", "Be", "Be", "Be", "Be", "Be", "Be", "Be", "Be", "Be", "Be", "Be", "Be"], "cartesian_positions_angstrom": [[-7.953, -0.812, -17.142], [-4.355, -0.106, -17.124], [-6.488, 1.278, -17.129], [-2.062, 7.524, -17.113], [-7.138, 4.761, -17.108], [-1.399, 4.064, -17.134], [-0.736, 0.596, -17.112], [-4.998, 3.353, -17.121], [-3.521, 5.447, -17.116], [-2.889, 1.98, -17.1], [-5.685, 6.827, -17.086], [-5.822, -2.173, -17.086], [-7.308, -4.284, -17.072], [-8.61, 2.663, -17.061], [-2.2, -1.483, -17.053], [-3.871, 7.174, -15.663], [-5.509, -3.925, -15.66], [-6.766, 3.039, -15.653], [-8.946, 4.403, -15.645], [-5.295, 5.059, -15.648], [-4.02, -1.844, -15.646], [-2.379, 9.289, -15.644], [-8.286, 0.873, -15.646], [-3.186, 3.736, -15.642], [-1.69, 5.78, -15.641], [-2.56, 0.277, -15.636], [-7.65, -2.523, -15.637], [-4.725, 1.595, -15.635], [-1.125, 2.328, -15.632], [-6.178, -0.416, -15.629], [-2.197, -1.482, -14.288], [-8.599, 2.67, -14.266], [-7.32, -4.297, -14.258], [-5.678, 6.818, -14.247], [-5.826, -2.183, -14.234], [-2.066, 7.535, -14.217], [-2.923, 1.982, -14.215], [-7.121, 4.782, -14.202], [-3.505, 5.469, -14.194], [-6.535, 1.316, -14.178], [-4.979, 3.342, -14.161], [-0.743, 0.595, -14.133], [-1.393, 4.059, -14.118], [-4.369, -0.134, -14.137], [-7.943, -0.826, -14.098], [-1.97, 5.774, -12.123], [-6.002, -1.147, -12.039], [-6.052, 5.782, -12.036], [-3.999, 2.308, -12.004], [-8.041, -4.646, -11.994], [-7.998, 2.326, -11.977], [-2.001, -1.128, -11.962], [-4.002, 6.936, -11.171], [-8.019, 0.001, -11.134], [-2.001, 3.478, -11.111], [-6.027, -3.473, -11.109], [-6.0, 3.484, -11.102], [-10.017, 3.474, -11.081], [-4.016, 0.009, -11.073], [-4.004, 6.937, -8.663], [-8.032, -0.015, -8.639], [-6.015, -3.47, -8.628], [-1.997, 3.491, -8.626], [-6.003, 3.482, -8.619], [-10.026, 3.478, -8.608], [-4.021, -0.002, -8.603], [-2.01, 8.102, -7.795], [-3.999, -2.329, -7.793], [-2.006, 1.167, -7.791], [-6.032, 1.16, -7.79], [-8.016, 4.642, -7.787], [-4.002, 4.64, -7.782], [-8.015, -2.32, -7.781], [-8.027, -2.317, -5.325], [-2.007, 8.11, -5.325], [-6.02, 1.158, -5.325], [-8.027, 4.634, -5.325], [-2.007, 1.158, -5.325], [-4.013, 4.634, -5.325], [-4.013, -2.317, -5.325], [-6.02, -1.158, -4.506], [-8.027, 2.317, -4.506], [-4.013, 2.317, -4.506], [-6.02, 5.793, -4.506], [-8.027, -4.634, -4.506], [-2.007, 5.793, -4.506], [-2.007, -1.158, -4.506], [-6.02, -1.158, -2.048], [-8.027, 2.317, -2.048], [-4.013, 2.317, -2.048], [-6.02, 5.793, -2.048], [-8.027, -4.634, -2.048], [-2.007, 5.793, -2.048], [-2.007, -1.158, -2.048], [-4.013, 0.0, -1.229], [-6.02, 3.476, -1.229], [-2.007, 3.476, -1.229], [-4.013, 6.951, -1.229], [-6.02, -3.476, -1.229], [-8.027, 0.0, -1.229], [-2.007, 10.427, -1.229], [-4.013, 0.0, 1.229], [-6.02, 3.476, 1.229], [-2.007, 3.476, 1.229], [-4.013, 6.951, 1.229], [-6.02, -3.476, 1.229], [-8.027, 0.0, 1.229], [0.0, 0.0, 1.229], [-2.007, 1.158, 2.048], [-4.013, 4.634, 2.048], [-8.027, -2.317, 2.048], [-2.007, 8.11, 2.048], [-4.013, -2.317, 2.048], [-6.02, 1.158, 2.048], [-8.027, 4.634, 2.048], [-2.007, 1.158, 4.506], [-4.013, 4.634, 4.506], [-8.027, -2.317, 4.506], [-2.007, 8.11, 4.506], [-4.013, -2.317, 4.506], [-6.02, 1.158, 4.506], [-8.027, 4.634, 4.506], [-8.027, -4.634, 5.325], [-2.007, 5.793, 5.325], [-6.02, -1.158, 5.325], [-8.027, 2.317, 5.325], [-2.007, -1.158, 5.325], [-4.013, 2.317, 5.325], [-6.02, 5.793, 5.325], [-2.019, -1.155, 7.78], [-8.037, 2.312, 7.784], [-4.023, 2.312, 7.788], [-6.009, 5.795, 7.79], [-8.026, -4.639, 7.791], [-6.037, -1.145, 7.792], [-2.006, 5.804, 7.795], [-6.012, -3.47, 8.605], [-2.013, 3.477, 8.607], [-6.036, 3.472, 8.62], [-2.018, 10.414, 8.621], [-4.021, -0.007, 8.625], [-4.011, 6.968, 8.641], [-8.039, 0.014, 8.666], [-6.02, -3.485, 11.076], [-2.025, 3.478, 11.078], [-10.04, 3.474, 11.104], [-6.04, 3.47, 11.103], [-4.008, -0.004, 11.103], [-4.023, 6.956, 11.138], [-8.039, 0.014, 11.174], [-8.035, -2.353, 11.971], [-4.042, 4.628, 11.974], [-1.997, 1.169, 11.985], [-8.048, 4.644, 11.999], [-5.986, 1.17, 12.026], [-4.035, -2.327, 12.05], [-2.044, 8.138, 12.125], [-4.091, 7.87, 14.098], [-1.254, 2.987, 14.121], [-0.617, -0.481, 14.11], [-5.659, -3.241, 14.136], [-7.063, 3.708, 14.166], [-5.507, 5.735, 14.176], [-4.916, 2.27, 14.188], [-8.535, 1.579, 14.197], [-7.108, -5.362, 14.207], [-1.947, 6.468, 14.22], [-4.204, -1.193, 14.217], [-6.358, 0.235, 14.252], [-2.709, 0.92, 14.255], [-3.441, 4.375, 14.269], [-7.832, -1.896, 14.282], [-3.853, -2.956, 15.624], [-0.879, 1.25, 15.624], [-7.316, 5.453, 15.632], [-2.386, -0.86, 15.629], [-7.469, -3.657, 15.63], [-2.322, 8.225, 15.636], [-8.858, 3.311, 15.637], [-1.629, 4.708, 15.639], [-6.009, -1.535, 15.641], [-3.755, 6.17, 15.643], [-3.084, 2.642, 15.639], [-6.738, 1.99, 15.643], [-5.274, 4.009, 15.646], [-4.52, 0.548, 15.651], [-8.167, -0.13, 15.659], [-7.829, -1.896, 17.052], [-3.426, 4.383, 17.054], [-2.721, 0.905, 17.065], [-4.207, -1.203, 17.086], [-6.35, 0.223, 17.075], [-7.142, -5.358, 17.097], [-7.039, 3.696, 17.114], [-0.606, -0.488, 17.128], [-1.946, 6.476, 17.104], [-8.515, 1.602, 17.112], [-5.674, -3.27, 17.118], [-4.895, 2.289, 17.104], [-5.549, 5.771, 17.124], [-4.084, 7.86, 17.136], [-1.265, 2.978, 17.112], [-3.736, 6.1, 18.542], [-2.422, -0.818, 18.549], [-3.884, -2.92, 18.563], [-7.358, 5.424, 18.561], [-8.833, 3.335, 18.557], [-2.274, 8.194, 18.56], [-3.084, 2.644, 18.515], [-4.54, 0.549, 18.518], [-6.031, -1.516, 18.521], [-7.493, -3.612, 18.536], [-0.935, 1.254, 18.55], [-5.211, 4.024, 18.535], [-6.694, 1.94, 18.532], [-8.151, -0.155, 18.513], [-1.613, 4.728, 18.514], [-5.546, 5.756, 19.983], [-4.223, -1.172, 19.981], [-5.694, -3.256, 19.98], [-7.16, -5.349, 19.987], [-0.604, -0.489, 19.982], [-4.08, 7.848, 19.976], [-4.885, 2.289, 19.979], [-6.356, 0.212, 19.984], [-7.833, -1.87, 19.976], [-1.28, 3.002, 19.977], [-2.751, 0.918, 19.984], [-7.018, 3.671, 19.98], [-8.491, 1.581, 19.978], [-1.934, 6.451, 19.985], [-3.409, 4.371, 19.986], [-3.746, 6.111, 21.427], [-2.409, -0.838, 21.405], [-3.883, -2.925, 21.4], [-7.356, 5.418, 21.399], [-8.818, 3.316, 21.413], [-2.28, 8.195, 21.414], [-3.089, 2.654, 21.447], [-4.546, 0.558, 21.427], [-6.03, -1.525, 21.425], [-7.504, -3.602, 21.417], [-0.942, 1.256, 21.398], [-5.211, 4.016, 21.441], [-6.702, 1.952, 21.445], [-8.157, -0.145, 21.447], [-1.603, 4.725, 21.447]]}, "structure_relaxed_in_r2scan": {"lattice_angstrom": [[-2.007, 10.427, 0.0], [-8.027, -6.951, 0.0], [0.806, -4.544, 39.926]], "species": ["Cu", "Cu", "Cu", "Cu", "Cu", "Cu", "Cu", "Cu", "Cu", "Cu", "Cu", "Cu", "Cu", "Cu", "Cu", "Be", "Be", "Be", "Be", "Be", "Be", "Be", "Be", "Be", "Be", "Be", "Be", "Be", "Be", "Be", "Cu", "Cu", "Cu", "Cu", "Cu", "Cu", "Cu", "Cu", "Cu", "Cu", "Cu", "Cu", "Cu", "Cu", "Cu", "Ge", "Ge", "Ge", "Ge", "Ge", "Ge", "Ge", "Ge", "Ge", "Ge", "Ge", "Ge", "Ge", "Ge", "Ge", "Ge", "Ge", "Ge", "Ge", "Ge", "Ge", "Ge", "Ge", "Ge", "Ge", "Ge", "Ge", "Ge", "Ge", "Ge", "Ge", "Ge", "Ge", "Ge", "Ge", "Ge", "Ge", "Ge", "Ge", "Ge", "Ge", "Ge", "Ge", "Ge", "Ge", "Ge", "Ge", "Ge", "Ge", "Ge", "Ge", "Ge", "Ge", "Ge", "Ge", "Ge", "Ge", "Ge", "Ge", "Ge", "Ge", "Ge", "Ge", "Ge", "Ge", "Ge", "Ge", "Ge", "Ge", "Ge", "Ge", "Ge", "Ge", "Ge", "Ge", "Ge", "Ge", "Ge", "Ge", "Ge", "Ge", "Ge", "Ge", "Ge", "Ge", "Ge", "Ge", "Ge", "Ge", "Ge", "Ge", "Ge", "Ge", "Ge", "Ge", "Ge", "Ge", "Ge", "Ge", "Ge", "Ge", "Ge", "Ge", "Ge", "Ge", "Ge", "Ge", "Ge", "Ge", "Ge", "Ge", "Ge", "Cu", "Cu", "Cu", "Cu", "Cu", "Cu", "Cu", "Cu", "Cu", "Cu", "Cu", "Cu", "Cu", "Cu", "Cu", "Be", "Be", "Be", "Be", "Be", "Be", "Be", "Be", "Be", "Be", "Be", "Be", "Be", "Be", "Be", "Cu", "Cu", "Cu", "Cu", "Cu", "Cu", "Cu", "Cu", "Cu", "Cu", "Cu", "Cu", "Cu", "Cu", "Cu", "Be", "Be", "Be", "Be", "Be", "Be", "Be", "Be", "Be", "Be", "Be", "Be", "Be", "Be", "Be", "Cu", "Cu", "Cu", "Cu", "Cu", "Cu", "Cu", "Cu", "Cu", "Cu", "Cu", "Cu", "Cu", "Cu", "Cu", "Be", "Be", "Be", "Be", "Be", "Be", "Be", "Be", "Be", "Be", "Be", "Be", "Be", "Be", "Be"], "cartesian_positions_angstrom": [[-7.961, -0.815, -17.12], [-4.368, -0.11, -17.094], [-6.496, 1.275, -17.098], [-2.068, 7.521, -17.075], [-7.144, 4.759, -17.063], [-1.407, 4.061, -17.105], [-0.748, 0.594, -17.073], [-4.999, 3.349, -17.09], [-3.527, 5.441, -17.077], [-2.901, 1.976, -17.06], [-5.696, 6.822, -17.044], [-5.837, -2.174, -17.048], [-7.321, -4.286, -17.032], [-8.61, 2.66, -17.019], [-2.21, -1.483, -17.017], [-3.884, 7.178, -15.633], [-5.521, -3.923, -15.628], [-6.762, 3.041, -15.623], [-8.95, 4.398, -15.611], [-5.296, 5.049, -15.614], [-4.022, -1.846, -15.618], [-2.382, 9.287, -15.615], [-8.293, 0.867, -15.62], [-3.19, 3.731, -15.61], [-1.691, 5.777, -15.618], [-2.576, 0.269, -15.608], [-7.659, -2.524, -15.61], [-4.739, 1.587, -15.609], [-1.137, 2.332, -15.608], [-6.193, -0.413, -15.607], [-2.197, -1.485, -14.267], [-8.606, 2.669, -14.247], [-7.327, -4.297, -14.237], [-5.689, 6.822, -14.228], [-5.833, -2.187, -14.218], [-2.076, 7.531, -14.195], [-2.931, 1.975, -14.188], [-7.122, 4.781, -14.176], [-3.512, 5.467, -14.177], [-6.555, 1.321, -14.144], [-4.98, 3.328, -14.129], [-0.745, 0.593, -14.114], [-1.4, 4.052, -14.09], [-4.378, -0.144, -14.101], [-7.947, -0.83, -14.066], [-1.982, 5.784, -12.125], [-6.009, -1.144, -12.029], [-6.058, 5.785, -12.031], [-3.99, 2.326, -11.986], [-8.05, -4.641, -11.982], [-7.992, 2.3, -11.973], [-2.006, -1.136, -11.947], [-4.011, 6.928, -11.155], [-8.023, -0.01, -11.118], [-1.997, 3.489, -11.092], [-6.026, -3.475, -11.102], [-6.006, 3.482, -11.107], [-10.014, 3.468, -11.095], [-4.014, 0.018, -11.083], [-4.01, 6.944, -8.647], [-8.032, -0.009, -8.622], [-6.022, -3.463, -8.62], [-1.998, 3.497, -8.609], [-6.008, 3.488, -8.619], [-10.032, 3.484, -8.612], [-4.026, 0.009, -8.605], [-2.011, 8.107, -7.804], [-4.006, -2.319, -7.801], [-2.007, 1.168, -7.799], [-6.029, 1.166, -7.797], [-8.02, 4.642, -7.797], [-4.006, 4.641, -7.787], [-8.018, -2.314, -7.782], [-8.027, -2.317, -5.325], [-2.007, 8.11, -5.325], [-6.02, 1.158, -5.325], [-8.027, 4.634, -5.325], [-2.007, 1.158, -5.325], [-4.013, 4.634, -5.325], [-4.013, -2.317, -5.325], [-6.02, -1.158, -4.506], [-8.027, 2.317, -4.506], [-4.013, 2.317, -4.506], [-6.02, 5.793, -4.506], [-8.027, -4.634, -4.506], [-2.007, 5.793, -4.506], [-2.007, -1.158, -4.506], [-6.02, -1.158, -2.048], [-8.027, 2.317, -2.048], [-4.013, 2.317, -2.048], [-6.02, 5.793, -2.048], [-8.027, -4.634, -2.048], [-2.007, 5.793, -2.048], [-2.007, -1.158, -2.048], [-4.013, 0.0, -1.229], [-6.02, 3.476, -1.229], [-2.007, 3.476, -1.229], [-4.013, 6.951, -1.229], [-6.02, -3.476, -1.229], [-8.027, 0.0, -1.229], [-2.007, 10.427, -1.229], [-4.013, 0.0, 1.229], [-6.02, 3.476, 1.229], [-2.007, 3.476, 1.229], [-4.013, 6.951, 1.229], [-6.02, -3.476, 1.229], [-8.027, 0.0, 1.229], [0.0, 0.0, 1.229], [-2.007, 1.158, 2.048], [-4.013, 4.634, 2.048], [-8.027, -2.317, 2.048], [-2.007, 8.11, 2.048], [-4.013, -2.317, 2.048], [-6.02, 1.158, 2.048], [-8.027, 4.634, 2.048], [-2.007, 1.158, 4.506], [-4.013, 4.634, 4.506], [-8.027, -2.317, 4.506], [-2.007, 8.11, 4.506], [-4.013, -2.317, 4.506], [-6.02, 1.158, 4.506], [-8.027, 4.634, 4.506], [-8.027, -4.634, 5.325], [-2.007, 5.793, 5.325], [-6.02, -1.158, 5.325], [-8.027, 2.317, 5.325], [-2.007, -1.158, 5.325], [-4.013, 2.317, 5.325], [-6.02, 5.793, 5.325], [-2.018, -1.161, 7.781], [-8.035, 2.309, 7.789], [-4.021, 2.31, 7.799], [-6.014, 5.787, 7.798], [-8.027, -4.643, 7.8], [-6.032, -1.157, 7.8], [-2.007, 5.797, 7.805], [-6.01, -3.482, 8.609], [-2.009, 3.469, 8.613], [-6.034, 3.466, 8.62], [-2.018, 10.406, 8.609], [-4.016, -0.014, 8.619], [-4.013, 6.962, 8.627], [-8.033, 0.005, 8.651], [-6.026, -3.492, 11.089], [-2.03, 3.481, 11.096], [-10.047, 3.461, 11.092], [-6.037, 3.474, 11.109], [-4.015, -0.006, 11.1], [-4.022, 6.966, 11.126], [-8.035, 0.022, 11.16], [-8.035, -2.344, 11.959], [-4.05, 4.652, 11.974], [-1.993, 1.16, 11.977], [-8.059, 4.627, 11.984], [-5.983, 1.17, 12.026], [-4.032, -2.331, 12.048], [-2.034, 8.125, 12.132], [-4.094, 7.869, 14.077], [-1.26, 2.986, 14.114], [-0.618, -0.476, 14.085], [-5.656, -3.234, 14.108], [-7.067, 3.716, 14.139], [-5.494, 5.727, 14.152], [-4.92, 2.264, 14.173], [-8.532, 1.576, 14.185], [-7.105, -5.36, 14.186], [-1.944, 6.468, 14.205], [-4.203, -1.192, 14.21], [-6.352, 0.224, 14.241], [-2.709, 0.918, 14.243], [-3.44, 4.372, 14.256], [-7.837, -1.897, 14.27], [-3.845, -2.962, 15.614], [-0.873, 1.245, 15.61], [-7.31, 5.461, 15.615], [-2.382, -0.859, 15.613], [-7.457, -3.654, 15.613], [-2.327, 8.228, 15.623], [-8.861, 3.313, 15.616], [-1.635, 4.712, 15.621], [-6.013, -1.534, 15.625], [-3.753, 6.173, 15.627], [-3.087, 2.645, 15.616], [-6.745, 1.998, 15.619], [-5.285, 4.004, 15.627], [-4.514, 0.542, 15.632], [-8.158, -0.137, 15.64], [-7.826, -1.901, 17.028], [-3.434, 4.382, 17.024], [-2.716, 0.904, 17.038], [-4.201, -1.205, 17.062], [-6.347, 0.225, 17.046], [-7.138, -5.358, 17.07], [-7.047, 3.697, 17.094], [-0.606, -0.489, 17.113], [-1.949, 6.477, 17.079], [-8.518, 1.605, 17.084], [-5.669, -3.27, 17.102], [-4.897, 2.287, 17.072], [-5.55, 5.77, 17.106], [-4.084, 7.862, 17.125], [-1.261, 2.978, 17.084], [-3.735, 6.097, 18.518], [-2.426, -0.812, 18.531], [-3.881, -2.92, 18.552], [-7.36, 5.424, 18.545], [-8.833, 3.338, 18.538], [-2.266, 8.195, 18.548], [-3.085, 2.644, 18.494], [-4.536, 0.552, 18.497], [-6.034, -1.512, 18.5], [-7.491, -3.616, 18.519], [-0.934, 1.257, 18.534], [-5.211, 4.021, 18.513], [-6.694, 1.94, 18.513], [-8.149, -0.15, 18.482], [-1.62, 4.726, 18.495], [-5.546, 5.753, 19.969], [-4.224, -1.169, 19.973], [-5.693, -3.252, 19.968], [-7.161, -5.348, 19.981], [-0.603, -0.487, 19.97], [-4.077, 7.848, 19.957], [-4.887, 2.29, 19.969], [-6.353, 0.214, 19.97], [-7.834, -1.866, 19.96], [-1.28, 3.005, 19.967], [-2.751, 0.922, 19.974], [-7.014, 3.67, 19.964], [-8.489, 1.579, 19.964], [-1.932, 6.45, 19.97], [-3.406, 4.37, 19.977], [-3.746, 6.117, 21.421], [-2.406, -0.838, 21.4], [-3.879, -2.923, 21.39], [-7.357, 5.421, 21.386], [-8.812, 3.314, 21.407], [-2.28, 8.196, 21.406], [-3.089, 2.652, 21.452], [-4.545, 0.562, 21.421], [-6.028, -1.52, 21.424], [-7.504, -3.595, 21.415], [-0.947, 1.26, 21.387], [-5.206, 4.016, 21.438], [-6.704, 1.952, 21.443], [-8.153, -0.143, 21.444], [-1.594, 4.729, 21.442]]}}, {"contact_face": "(100)", "contact_strains_percent": [2.2, -4.5], "area_angstrom2": 83.7, "formula": "Be60Cu72Ge96", "electron_barrier_eV": 0.6, "hole_barrier_eV": 0.05, "interface_energy_J_per_m2": 1.2, "k_mesh": [4, 4, 1], "largest_force_eV_per_angstrom": 0.036, "relaxation_settled": true, "thickest_mixed_layer_angstrom": 0.0, "contact_atoms": 132, "contact_atoms_over_3.6_angstrom_from_the_semiconductors": 104, "structure_from_the_learned_potential": {"lattice_angstrom": [[-8.027, 0.0, 0.0], [2.007, -10.427, 0.0], [-1.296, -2.788, 42.007]], "species": ["Cu", "Cu", "Cu", "Cu", "Cu", "Cu", "Cu", "Cu", "Cu", "Cu", "Cu", "Cu", "Be", "Be", "Be", "Be", "Be", "Be", "Be", "Be", "Be", "Be", "Be", "Be", "Cu", "Cu", "Cu", "Cu", "Cu", "Cu", "Cu", "Cu", "Cu", "Cu", "Cu", "Cu", "Ge", "Ge", "Ge", "Ge", "Ge", "Ge", "Ge", "Ge", "Ge", "Ge", "Ge", "Ge", "Ge", "Ge", "Ge", "Ge", "Ge", "Ge", "Ge", "Ge", "Ge", "Ge", "Ge", "Ge", "Ge", "Ge", "Ge", "Ge", "Ge", "Ge", "Ge", "Ge", "Ge", "Ge", "Ge", "Ge", "Ge", "Ge", "Ge", "Ge", "Ge", "Ge", "Ge", "Ge", "Ge", "Ge", "Ge", "Ge", "Ge", "Ge", "Ge", "Ge", "Ge", "Ge", "Ge", "Ge", "Ge", "Ge", "Ge", "Ge", "Ge", "Ge", "Ge", "Ge", "Ge", "Ge", "Ge", "Ge", "Ge", "Ge", "Ge", "Ge", "Ge", "Ge", "Ge", "Ge", "Ge", "Ge", "Ge", "Ge", "Ge", "Ge", "Ge", "Ge", "Ge", "Ge", "Ge", "Ge", "Ge", "Ge", "Ge", "Ge", "Ge", "Ge", "Ge", "Ge", "Cu", "Cu", "Cu", "Cu", "Cu", "Cu", "Cu", "Cu", "Cu", "Cu", "Cu", "Cu", "Be", "Be", "Be", "Be", "Be", "Be", "Be", "Be", "Be", "Be", "Be", "Be", "Cu", "Cu", "Cu", "Cu", "Cu", "Cu", "Cu", "Cu", "Cu", "Cu", "Cu", "Cu", "Be", "Be", "Be", "Be", "Be", "Be", "Be", "Be", "Be", "Be", "Be", "Be", "Cu", "Cu", "Cu", "Cu", "Cu", "Cu", "Cu", "Cu", "Cu", "Cu", "Cu", "Cu", "Be", "Be", "Be", "Be", "Be", "Be", "Be", "Be", "Be", "Be", "Be", "Be", "Cu", "Cu", "Cu", "Cu", "Cu", "Cu", "Cu", "Cu", "Cu", "Cu", "Cu", "Cu", "Be", "Be", "Be", "Be", "Be", "Be", "Be", "Be", "Be", "Be", "Be", "Be"], "cartesian_positions_angstrom": [[-4.217, -8.115, -16.918], [-1.205, -2.884, -16.924], [-3.879, -2.907, -16.922], [-6.553, -2.882, -16.923], [-1.354, -5.484, -16.92], [1.173, -8.111, -16.907], [-6.747, -5.485, -16.913], [-4.048, -5.471, -16.902], [-1.561, -8.118, -16.899], [-1.051, -0.313, -16.895], [-3.696, -0.303, -16.896], [-6.364, -0.321, -16.893], [-0.124, -6.83, -15.58], [-2.813, -6.783, -15.565], [-0.268, -9.398, -15.554], [-5.449, -6.77, -15.558], [-5.617, -9.456, -15.555], [-2.581, -4.174, -15.546], [-5.354, -4.176, -15.542], [-2.983, -9.435, -15.531], [0.208, -1.621, -15.528], [0.052, -4.129, -15.523], [-5.081, -1.632, -15.513], [-2.489, -1.644, -15.501], [-1.576, -8.104, -14.259], [1.184, -8.109, -14.237], [-4.051, -5.469, -14.228], [-6.362, -0.335, -14.212], [-1.344, -5.502, -14.194], [-6.764, -5.491, -14.197], [-1.062, -0.304, -14.181], [-3.881, -2.979, -14.131], [-4.241, -8.104, -14.125], [-3.682, -0.28, -14.108], [-6.55, -2.856, -14.067], [-1.204, -2.876, -14.066], [0.018, -4.624, -12.124], [-2.008, -1.148, -12.071], [-5.978, -8.137, -12.002], [-6.024, -1.167, -11.987], [-4.015, -4.61, -11.989], [-2.013, -8.138, -11.952], [-1.986, -3.469, -11.156], [0.021, -6.95, -11.143], [-6.028, -3.484, -11.104], [-4.003, -6.941, -11.105], [-0.001, -0.006, -11.091], [-4.012, -0.029, -11.083], [-1.983, -3.472, -8.651], [0.01, -6.941, -8.648], [-6.033, -3.476, -8.619], [-4.009, -6.945, -8.621], [-0.005, 0.002, -8.616], [-3.999, -0.015, -8.608], [-1.994, -5.789, -7.796], [-4.004, -2.334, -7.794], [-4.009, -9.271, -7.792], [0.004, -9.254, -7.787], [-6.02, -5.794, -7.784], [-0.0, -2.308, -7.779], [0.0, -2.317, -5.325], [0.0, -9.268, -5.325], [-4.013, -2.317, -5.325], [-4.013, -9.268, -5.325], [-6.02, -5.793, -5.325], [-2.007, -5.793, -5.325], [-6.02, -1.158, -4.506], [-6.02, -8.11, -4.506], [-2.007, -1.158, -4.506], [-2.007, -8.11, -4.506], [-4.013, -4.634, -4.506], [0.0, -4.634, -4.506], [-6.02, -1.158, -2.048], [-6.02, -8.11, -2.048], [-2.007, -1.158, -2.048], [-2.007, -8.11, -2.048], [-4.013, -4.634, -2.048], [0.0, -4.634, -2.048], [-4.013, 0.0, -1.229], [-4.013, -6.951, -1.229], [0.0, 0.0, -1.229], [0.0, -6.951, -1.229], [-2.007, -3.476, -1.229], [-6.02, -3.476, -1.229], [-4.013, 0.0, 1.229], [-4.013, -6.951, 1.229], [0.0, 0.0, 1.229], [0.0, -6.951, 1.229], [-2.007, -3.476, 1.229], [-6.02, -3.476, 1.229], [0.0, -9.268, 2.048], [-2.007, -5.793, 2.048], [-4.013, -9.268, 2.048], [-6.02, -5.793, 2.048], [0.0, -2.317, 2.048], [-4.013, -2.317, 2.048], [0.0, -9.268, 4.506], [-2.007, -5.793, 4.506], [-4.013, -9.268, 4.506], [-6.02, -5.793, 4.506], [0.0, -2.317, 4.506], [-4.013, -2.317, 4.506], [-6.02, -8.11, 5.325], [0.0, -4.634, 5.325], [-2.007, -8.11, 5.325], [-4.013, -4.634, 5.325], [-6.02, -1.158, 5.325], [-2.007, -1.158, 5.325], [-6.02, -1.167, 7.779], [-6.021, -8.105, 7.785], [-4.019, -4.65, 7.788], [-2.018, -1.142, 7.795], [-0.006, -4.632, 7.793], [-2.02, -8.111, 7.796], [-2.023, -3.462, 8.606], [-8.016, 0.004, 8.613], [-6.016, -3.477, 8.615], [-0.006, -6.957, 8.625], [-4.038, -0.0, 8.648], [-4.024, -6.964, 8.655], [-2.01, -3.45, 11.079], [-6.019, -3.465, 11.087], [-6.017, -10.416, 11.095], [-0.011, -6.961, 11.111], [-4.034, -0.005, 11.151], [-4.036, -6.961, 11.154], [-2.002, -5.767, 11.957], [-0.0, -2.306, 11.972], [0.0, -9.296, 11.991], [-6.063, -5.761, 12.001], [-4.014, -2.322, 12.062], [-4.038, -9.292, 12.143], [-4.844, -0.485, 14.06], [-7.51, -0.51, 14.052], [-2.367, -3.074, 14.107], [0.202, -5.696, 14.126], [-2.157, -0.391, 14.132], [-4.978, -3.063, 14.187], [-2.69, -8.287, 14.186], [-5.302, -8.294, 14.186], [0.016, -8.331, 14.209], [0.317, -3.034, 14.218], [-5.22, -5.689, 14.24], [-2.458, -5.696, 14.258], [-3.558, -1.719, 15.501], [-4.087, -9.656, 15.512], [-0.956, -1.734, 15.51], [-6.252, -1.746, 15.522], [-1.056, -4.363, 15.527], [1.322, -9.618, 15.529], [-1.455, -9.62, 15.535], [-6.617, -7.029, 15.552], [-3.764, -4.4, 15.551], [-6.446, -4.344, 15.551], [-1.217, -7.018, 15.556], [-3.911, -6.971, 15.575], [0.325, -3.047, 16.887], [-4.989, -3.054, 16.889], [-2.471, -5.679, 16.895], [-2.343, -3.063, 16.893], [0.017, -8.325, 16.899], [-5.315, -8.309, 16.909], [-5.204, -5.685, 16.903], [-7.511, -0.481, 16.918], [-2.675, -8.31, 16.917], [-2.16, -0.457, 16.914], [-4.84, -0.477, 16.919], [0.184, -5.68, 16.916], [-6.259, -1.781, 18.276], [-4.087, -9.607, 18.288], [-3.915, -6.979, 18.259], [-3.755, -4.383, 18.251], [-3.576, -1.768, 18.279], [-1.415, -9.6, 18.282], [-1.237, -7.002, 18.258], [-1.074, -4.365, 18.26], [-0.921, -1.771, 18.277], [1.278, -9.598, 18.281], [-6.598, -7.007, 18.261], [-6.43, -4.356, 18.254], [-4.838, -0.474, 19.652], [-2.666, -8.29, 19.643], [-2.492, -5.681, 19.618], [-2.334, -3.077, 19.643], [-2.161, -0.47, 19.651], [0.011, -8.293, 19.637], [0.18, -5.682, 19.632], [0.342, -3.075, 19.633], [-7.513, -0.474, 19.652], [-5.335, -8.29, 19.643], [-5.18, -5.682, 19.623], [-5.0, -3.076, 19.635], [-6.26, -1.778, 21.005], [-4.086, -9.597, 21.01], [-3.917, -6.983, 20.993], [-3.753, -4.386, 20.991], [-3.582, -1.77, 21.01], [-1.412, -9.601, 21.009], [-1.243, -6.986, 20.993], [-1.076, -4.378, 20.995], [-0.91, -1.779, 21.008], [1.268, -9.593, 21.007], [-6.597, -6.99, 20.996], [-6.426, -4.377, 20.992], [-4.843, -0.473, 22.385], [-2.662, -8.291, 22.362], [-2.497, -5.68, 22.351], [-2.335, -3.077, 22.366], [-2.155, -0.472, 22.381], [0.006, -8.291, 22.363], [0.178, -5.68, 22.352], [0.349, -3.079, 22.368], [-7.515, -0.472, 22.372], [-5.34, -8.288, 22.369], [-5.174, -5.684, 22.351], [-5.002, -3.076, 22.358], [-6.262, -1.792, 23.741], [-4.091, -9.583, 23.746], [-3.913, -6.984, 23.72], [-3.762, -4.386, 23.718], [-3.58, -1.774, 23.749], [-1.413, -9.606, 23.743], [-1.243, -6.973, 23.715], [-1.078, -4.375, 23.724], [-0.905, -1.802, 23.746], [1.269, -9.577, 23.742], [-6.606, -6.986, 23.723], [-6.414, -4.383, 23.721]]}, "structure_relaxed_in_r2scan": {"lattice_angstrom": [[-8.027, 0.0, 0.0], [2.007, -10.427, 0.0], [-1.309, -2.785, 41.958]], "species": ["Cu", "Cu", "Cu", "Cu", "Cu", "Cu", "Cu", "Cu", "Cu", "Cu", "Cu", "Cu", "Be", "Be", "Be", "Be", "Be", "Be", "Be", "Be", "Be", "Be", "Be", "Be", "Cu", "Cu", "Cu", "Cu", "Cu", "Cu", "Cu", "Cu", "Cu", "Cu", "Cu", "Cu", "Ge", "Ge", "Ge", "Ge", "Ge", "Ge", "Ge", "Ge", "Ge", "Ge", "Ge", "Ge", "Ge", "Ge", "Ge", "Ge", "Ge", "Ge", "Ge", "Ge", "Ge", "Ge", "Ge", "Ge", "Ge", "Ge", "Ge", "Ge", "Ge", "Ge", "Ge", "Ge", "Ge", "Ge", "Ge", "Ge", "Ge", "Ge", "Ge", "Ge", "Ge", "Ge", "Ge", "Ge", "Ge", "Ge", "Ge", "Ge", "Ge", "Ge", "Ge", "Ge", "Ge", "Ge", "Ge", "Ge", "Ge", "Ge", "Ge", "Ge", "Ge", "Ge", "Ge", "Ge", "Ge", "Ge", "Ge", "Ge", "Ge", "Ge", "Ge", "Ge", "Ge", "Ge", "Ge", "Ge", "Ge", "Ge", "Ge", "Ge", "Ge", "Ge", "Ge", "Ge", "Ge", "Ge", "Ge", "Ge", "Ge", "Ge", "Ge", "Ge", "Ge", "Ge", "Ge", "Ge", "Cu", "Cu", "Cu", "Cu", "Cu", "Cu", "Cu", "Cu", "Cu", "Cu", "Cu", "Cu", "Be", "Be", "Be", "Be", "Be", "Be", "Be", "Be", "Be", "Be", "Be", "Be", "Cu", "Cu", "Cu", "Cu", "Cu", "Cu", "Cu", "Cu", "Cu", "Cu", "Cu", "Cu", "Be", "Be", "Be", "Be", "Be", "Be", "Be", "Be", "Be", "Be", "Be", "Be", "Cu", "Cu", "Cu", "Cu", "Cu", "Cu", "Cu", "Cu", "Cu", "Cu", "Cu", "Cu", "Be", "Be", "Be", "Be", "Be", "Be", "Be", "Be", "Be", "Be", "Be", "Be", "Cu", "Cu", "Cu", "Cu", "Cu", "Cu", "Cu", "Cu", "Cu", "Cu", "Cu", "Cu", "Be", "Be", "Be", "Be", "Be", "Be", "Be", "Be", "Be", "Be", "Be", "Be"], "cartesian_positions_angstrom": [[-4.214, -8.118, -16.868], [-1.195, -2.886, -16.893], [-3.878, -2.919, -16.88], [-6.546, -2.878, -16.887], [-1.34, -5.489, -16.877], [1.192, -8.114, -16.876], [-6.747, -5.491, -16.869], [-4.039, -5.47, -16.857], [-1.571, -8.123, -16.866], [-1.06, -0.316, -16.86], [-3.686, -0.301, -16.857], [-6.355, -0.326, -16.855], [-0.13, -6.863, -15.551], [-2.804, -6.786, -15.531], [-0.259, -9.376, -15.532], [-5.434, -6.765, -15.523], [-5.626, -9.469, -15.529], [-2.564, -4.172, -15.527], [-5.362, -4.181, -15.513], [-2.971, -9.443, -15.5], [0.21, -1.616, -15.505], [0.068, -4.115, -15.501], [-5.066, -1.629, -15.492], [-2.495, -1.665, -15.487], [-1.571, -8.11, -14.228], [1.182, -8.111, -14.21], [-4.04, -5.474, -14.215], [-6.36, -0.328, -14.201], [-1.33, -5.507, -14.174], [-6.766, -5.501, -14.176], [-1.057, -0.298, -14.168], [-3.879, -3.002, -14.111], [-4.235, -8.111, -14.089], [-3.66, -0.288, -14.075], [-6.543, -2.842, -14.049], [-1.202, -2.876, -14.05], [-0.012, -4.64, -12.131], [-2.03, -1.131, -12.068], [-5.972, -8.113, -11.989], [-6.055, -1.161, -11.976], [-4.021, -4.584, -11.992], [-2.041, -8.116, -11.938], [-1.998, -3.452, -11.148], [0.009, -6.951, -11.132], [-6.052, -3.484, -11.117], [-4.014, -6.914, -11.088], [-0.022, 0.016, -11.09], [-4.041, -0.013, -11.089], [-1.986, -3.471, -8.64], [0.006, -6.954, -8.635], [-6.043, -3.482, -8.622], [-4.014, -6.946, -8.607], [-0.011, -0.002, -8.611], [-4.008, -0.024, -8.608], [-1.998, -5.79, -7.805], [-4.014, -2.338, -7.805], [-4.013, -9.271, -7.802], [-0.005, -9.266, -7.793], [-6.027, -5.796, -7.791], [-0.004, -2.31, -7.785], [0.0, -2.317, -5.325], [0.0, -9.268, -5.325], [-4.013, -2.317, -5.325], [-4.013, -9.268, -5.325], [-6.02, -5.793, -5.325], [-2.007, -5.793, -5.325], [-6.02, -1.158, -4.506], [-6.02, -8.11, -4.506], [-2.007, -1.158, -4.506], [-2.007, -8.11, -4.506], [-4.013, -4.634, -4.506], [0.0, -4.634, -4.506], [-6.02, -1.158, -2.048], [-6.02, -8.11, -2.048], [-2.007, -1.158, -2.048], [-2.007, -8.11, -2.048], [-4.013, -4.634, -2.048], [0.0, -4.634, -2.048], [-4.013, 0.0, -1.229], [-4.013, -6.951, -1.229], [0.0, 0.0, -1.229], [0.0, -6.951, -1.229], [-2.007, -3.476, -1.229], [-6.02, -3.476, -1.229], [-4.013, 0.0, 1.229], [-4.013, -6.951, 1.229], [0.0, 0.0, 1.229], [0.0, -6.951, 1.229], [-2.007, -3.476, 1.229], [-6.02, -3.476, 1.229], [0.0, -9.268, 2.048], [-2.007, -5.793, 2.048], [-4.013, -9.268, 2.048], [-6.02, -5.793, 2.048], [0.0, -2.317, 2.048], [-4.013, -2.317, 2.048], [0.0, -9.268, 4.506], [-2.007, -5.793, 4.506], [-4.013, -9.268, 4.506], [-6.02, -5.793, 4.506], [0.0, -2.317, 4.506], [-4.013, -2.317, 4.506], [-6.02, -8.11, 5.325], [0.0, -4.634, 5.325], [-2.007, -8.11, 5.325], [-4.013, -4.634, 5.325], [-6.02, -1.158, 5.325], [-2.007, -1.158, 5.325], [-6.019, -1.164, 7.786], [-6.016, -8.104, 7.792], [-4.011, -4.639, 7.795], [-2.01, -1.137, 7.806], [-0.002, -4.63, 7.803], [-2.018, -8.11, 7.806], [-2.015, -3.453, 8.607], [-8.007, 0.01, 8.62], [-6.011, -3.472, 8.612], [-0.001, -6.956, 8.612], [-4.037, -0.0, 8.642], [-4.022, -6.952, 8.645], [-1.986, -3.467, 11.086], [-6.0, -3.485, 11.091], [-5.999, -10.417, 11.116], [-0.001, -6.983, 11.096], [-4.026, -0.019, 11.151], [-4.028, -6.955, 11.15], [-1.975, -5.787, 11.952], [0.025, -2.312, 11.968], [0.004, -9.311, 12.001], [-6.072, -5.781, 11.998], [-3.99, -2.338, 12.06], [-4.013, -9.274, 12.158], [-4.843, -0.486, 14.054], [-7.512, -0.524, 14.044], [-2.381, -3.071, 14.091], [0.202, -5.688, 14.101], [-2.157, -0.374, 14.126], [-4.98, -3.069, 14.181], [-2.698, -8.282, 14.179], [-5.294, -8.286, 14.179], [0.01, -8.331, 14.209], [0.323, -3.043, 14.215], [-5.212, -5.686, 14.223], [-2.459, -5.688, 14.238], [-3.548, -1.696, 15.501], [-4.098, -9.67, 15.507], [-0.963, -1.736, 15.505], [-6.25, -1.754, 15.516], [-1.062, -4.354, 15.509], [1.336, -9.615, 15.517], [-1.47, -9.623, 15.531], [-6.628, -7.034, 15.534], [-3.77, -4.422, 15.543], [-6.431, -4.328, 15.54], [-1.22, -7.014, 15.54], [-3.902, -6.937, 15.563], [0.319, -3.044, 16.868], [-4.975, -3.052, 16.873], [-2.457, -5.677, 16.877], [-2.351, -3.066, 16.869], [0.011, -8.328, 16.87], [-5.312, -8.304, 16.883], [-5.222, -5.684, 16.889], [-7.513, -0.485, 16.9], [-2.686, -8.306, 16.891], [-2.157, -0.446, 16.888], [-4.847, -0.478, 16.906], [0.184, -5.678, 16.88], [-6.26, -1.783, 18.254], [-4.091, -9.607, 18.273], [-3.915, -6.966, 18.24], [-3.754, -4.396, 18.24], [-3.571, -1.755, 18.261], [-1.419, -9.602, 18.259], [-1.236, -6.998, 18.242], [-1.072, -4.363, 18.251], [-0.93, -1.769, 18.259], [1.273, -9.596, 18.26], [-6.608, -7.005, 18.243], [-6.437, -4.354, 18.242], [-4.844, -0.473, 19.632], [-2.67, -8.291, 19.619], [-2.49, -5.681, 19.619], [-2.343, -3.076, 19.623], [-2.162, -0.468, 19.64], [0.006, -8.294, 19.615], [0.179, -5.683, 19.632], [0.34, -3.073, 19.611], [-7.516, -0.472, 19.633], [-5.338, -8.288, 19.614], [-5.188, -5.686, 19.617], [-4.996, -3.074, 19.616], [-6.265, -1.784, 20.992], [-4.091, -9.589, 20.996], [-3.92, -6.984, 20.983], [-3.759, -4.386, 20.977], [-3.584, -1.767, 21.001], [-1.416, -9.597, 20.996], [-1.246, -6.99, 20.981], [-1.078, -4.369, 20.985], [-0.914, -1.784, 20.993], [1.264, -9.585, 20.991], [-6.6, -6.995, 20.988], [-6.429, -4.369, 20.983], [-4.854, -0.473, 22.358], [-2.665, -8.288, 22.357], [-2.5, -5.681, 22.344], [-2.346, -3.079, 22.36], [-2.154, -0.469, 22.36], [-0.0, -8.291, 22.363], [0.173, -5.681, 22.345], [0.343, -3.08, 22.364], [-7.522, -0.471, 22.345], [-5.343, -8.286, 22.364], [-5.181, -5.685, 22.338], [-5.002, -3.077, 22.353], [-6.274, -1.791, 23.725], [-4.099, -9.582, 23.732], [-3.918, -6.98, 23.718], [-3.773, -4.394, 23.709], [-3.59, -1.759, 23.735], [-1.422, -9.616, 23.733], [-1.247, -6.97, 23.707], [-1.084, -4.37, 23.72], [-0.907, -1.801, 23.734], [1.269, -9.575, 23.731], [-6.611, -6.985, 23.719], [-6.414, -4.382, 23.713]]}}], "notes_on_the_results": {"notes": ["at hole barriers under 0.02 eV the Fermi level is inside r²SCAN's own valence band, whose holes may hold the barrier up", "the search could add or remove atoms at the chemical potentials given, as if from a reservoir, and the interface energy includes what that gained; had the two crystals been their only source, with pure elements left over, the same cells would give 1.27 J/m², or less if those elements reacted in turn"]}, "run_times": ["structure search with the learned potential PET-MAD, 6 runs (93 to 282 atoms): 606 to 1,713 s each on 16 vCPUs (AMD EPYC).", "r²SCAN relaxation in our DFT code, 4 runs (228 to 282 atoms): 187 to 334 s each on 60 vCPUs (AMD EPYC, Intel Xeon).", "r²SCAN single point in our DFT code (280 atoms): 802 s on 60 vCPUs (AMD EPYC).", "r²SCAN single point in our DFT code, 3 runs (228 to 282 atoms): 270 to 563 s each on 60 vCPUs (AMD EPYC, Intel Xeon)."]}